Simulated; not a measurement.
{"material": "Ga in Al at 450 K", "family": "solutes at the grain boundaries of a chip's metals", "design": {"metal": "Al", "solute": "Ga", "kelvin": 450}, "subject": "A solute's segregation to high-angle grain boundaries of a metal", "method": "The DFT code: r²SCAN with PAW at 420 eV and Gaussian smearing of 0.2 eV, extrapolated to none, with spin where the host is Ni, and a starting spin on solutes that may keep one. One solute lies in a cube of 108 atoms, or at one of three high-angle boundaries in a periodic bicrystal of 88 to 100. The learned potential PET-OMat (or PET-MAD, for O and F in Ni) picks up to four sites at each, and DFT relaxes them. The boundaries' widths, the harmonic vibrations and the thermal expansion come from such a potential. White and Coghlan's isotherm combines the sites. Each energy is corrected, from DFT's stress, for the strain that the cell would release if the grain could swell or the boundary widen. The boundary's stiffness is the potential's.", "check_against_measurements": {"summary": "Fourteen pairs, eleven in Cu or Ni and one each in Al, Pt and Nb, were compared with tracer diffusion, Auger spectra, microanalysis and boundary energies (among them Divinski and co-workers' on Ag, Bi, Ge and Ni in Cu), whose methods can differ by 0.3 eV, and by 0.9 for Fe in Cu. The change between two solutes, which was tested only in Cu and Ni, was 0.28 eV off, against 0.46 for predicting no change (in Cu alone, 0.27 against 0.34), with 17 of 18 large changes in the right direction, and our values were on average 0.2 eV too strong, and up to 0.5, or 0.7 for Co in Nb, a metal that isn't offered because one of our boundaries in it is unsound. The measured values were about 0.6 of ours, so the error grows with the strength, and none stronger than −1.1 eV was checked outside Fe. In Fe, which isn't offered, ten pairs did worse than predicting no change (0.55 against 0.35). Six more pairs, whose measurements are probably only bounds, came out 0.2 to 0.7 eV stronger than those, and nothing checks a solute in Ag, the deepest site or the added volume. The clean boundaries' energies, which the reports print, failed a check against hot metals (0.92 J/m² in Cu, against 0.63).", "properties": {"free energy of segregation to the boundaries": {"bar": "missed, with an error in a change of 0.28 eV on the fourteen pairs that we picked after seeing the measurements and before calculating, which is just at the bar and beats the 0.46 of predicting no change, and of 0.47 eV, with 12 of 18 large changes in the right direction, under the rules as first written, where predicting no change gives 0.39", "least_change_taken_as_resolved": "0.55 eV"}}, "failed": {"a clean boundary's energy": "an error in a change of 0.60 in the logarithm, against a bar of 0.30 and 0.50 for predicting no change"}}, "limits": "Three ordered boundaries stand for a polycrystal's. The sites fill independently, so solutes neither attract nor repel one another, beyond their own images 7 to 10 Å away. Whether the solute would dissolve or precipitate isn't tested. A site is set aside if the boundary rebuilds around it and stays so without the solute. In the small cell one grain can slide about 1 Å towards a solute. Such sites are kept, and their number is rough. A solute with no preference comes out near −0.05 eV, since the sites that are counted can make several monolayers. A solute with spin starts from one state in each cell, and no lower one is sought. In test cells of non-magnetic metals, of which only Cu's had a grain boundary, other starts lowered none by more than 0.13 eV, except Co in Au (0.7 eV).", "values": [{"property": "volume that one dissolved atom adds", "value": 0.991, "unit": "Å³"}, {"property": "free energy of segregation to the boundaries", "value": -0.244, "unit": "eV"}, {"property": "segregation energy at the deepest site that was calculated", "value": -0.3, "unit": "eV"}], "free_energy_of_segregation_eV_by_kelvin": {"400": -0.246, "500": -0.243, "600": -0.241, "700": -0.24, "800": -0.239, "900": -0.239}, "report": "Al is fcc here, with a = 3.993 Å and a bulk modulus of 92 GPa.\nIn the grain, Ga (in place of one Al, 12 neighbours at 2.84 Å and the next at 3.99) changes the volume by +0.99 Å³, or +6% of one Al atom's. The learned potential PET-OMat relaxed that cell, and r²SCAN's forces on it were too small to ask for a further step.\nThe energy to move one Ga from the grain to each site, without vibrations, so that a negative one attracts it. The learned potential PET-OMat picked and first relaxed these sites, and r²SCAN in the DFT code relaxed them further wherever its forces asked for that. A site's number names a place in that clean boundary, and is the same for every solute in this metal. Its count can take in other sites that are nearly alike.\n  Σ5(210) tilt, clean 0.66 J/m² at 0 K:\n    -0.30 eV, counted as 11.2 sites/nm² (in place of one Al, 0.0 Å from site 1, with like sites only 2.54 Å apart, 10 neighbours at 2.51–3.08 Å and the next at 3.86)\n    -0.19 eV, counted as 11.2 sites/nm² (in place of one Al, 0.0 Å from site 3, 11 neighbours at 2.74–2.94 Å and the next at 3.91)\n    -0.16 eV, counted as 5.6 sites/nm² (in place of one Al, 0.0 Å from site 2, 12 neighbours at 2.92–3.09 Å and the next at 3.99)\n    -0.11 eV, counted as 5.6 sites/nm² (interstitial, 9 neighbours at 2.50–2.87 Å and the next at 3.35)\n  Σ9(221) tilt, clean 0.61 J/m² at 0 K:\n    -0.24 eV, counted as 8.4 sites/nm² (in place of one Al, 0.0 Å from site 2, with like sites only 2.82 Å apart, 10 neighbours at 2.62–3.02 Å and the next at 3.83)\n    -0.23 eV, counted as 8.4 sites/nm² (in place of one Al, 0.0 Å from site 1, with like sites only 2.82 Å apart, 10 neighbours at 2.61–2.90 Å and the next at 3.87)\n    -0.13 eV, counted as 8.4 sites/nm² (in place of one Al, 0.1 Å from site 4, with like sites only 2.82 Å apart, 11 neighbours at 2.82–3.00 Å and the next at 3.63)\n    +0.38 eV, counted as 4.2 sites/nm² (interstitial, with like sites only 2.81 Å apart, 9 neighbours at 2.48–2.96 Å and the next at 3.43)\n  Σ5(100) twist, clean 0.49 J/m² at 0 K:\n    -0.26 eV, counted as 20.1 sites/nm² (in place of one Al, 0.0 Å from site 1, with like sites only 2.62 Å apart, 10 neighbours at 2.59–2.94 Å and the next at 3.66)\n    -0.10 eV, counted as 5.0 sites/nm² (in place of one Al, 0.0 Å from site 2, 12 neighbours at 2.89–3.00 Å and the next at 3.98)\n    +0.00 eV, counted as 20.1 sites/nm² (in place of one Al, 0.0 Å from site 3, with like sites only 2.79 Å apart, 12 neighbours at 2.76–2.96 Å and the next at 3.91)\nTo the three boundaries together, at 450 K and a quarter of a monolayer, the free energy of segregation is -0.24 eV. It would be -0.27 without the vibrations and thermal expansion, which are the learned potential's, on the structures that it relaxed.", "cells": [{"cell": "clean grain", "dft_version": "0.2.0", "k_mesh": [8, 8, 8], "energy_eV": -58364.29508489518, "stress_GPa": [[-0.036, 0.0, -0.0], [0.0, -0.036, 0.0], [-0.0, 0.0, -0.036]], "total_site_moment_bohr_magnetons": 0.0, "start_made_by": "the ideal lattice", "start_angstrom": {"symbols": ["Al", "Al", "Al", "Al", "Al", "Al", "Al", "Al", "Al", "Al", "Al", "Al", "Al", "Al", "Al", "Al", "Al", "Al", "Al", "Al", "Al", "Al", "Al", "Al", "Al", "Al", "Al", "Al", "Al", "Al", "Al", "Al", "Al", "Al", "Al", "Al", "Al", "Al", "Al", "Al", "Al", "Al", "Al", "Al", "Al", "Al", "Al", "Al", "Al", "Al", "Al", "Al", "Al", "Al", "Al", "Al", "Al", "Al", "Al", "Al", "Al", "Al", "Al", "Al", "Al", "Al", "Al", "Al", "Al", "Al", "Al", "Al", "Al", "Al", "Al", "Al", "Al", "Al", "Al", "Al", "Al", "Al", "Al", "Al", "Al", "Al", "Al", "Al", "Al", "Al", "Al", "Al", "Al", "Al", "Al", "Al", "Al", "Al", "Al", "Al", "Al", "Al", "Al", "Al", "Al", "Al", "Al", "Al"], "cell": [[11.9796, 0.0, 0.0], [0.0, 11.9796, 0.0], [0.0, 0.0, 11.9796]], "positions": [[0.0, 0.0, 0.0], [0.0, 1.9966, 1.9966], [1.9966, 0.0, 1.9966], [1.9966, 1.9966, 0.0], [0.0, 0.0, 3.9932], [0.0, 1.9966, 5.9898], [1.9966, 0.0, 5.9898], [1.9966, 1.9966, 3.9932], [0.0, 0.0, 7.9864], [0.0, 1.9966, 9.983], [1.9966, 0.0, 9.983], [1.9966, 1.9966, 7.9864], [0.0, 3.9932, 0.0], [0.0, 5.9898, 1.9966], [1.9966, 3.9932, 1.9966], [1.9966, 5.9898, 0.0], [0.0, 3.9932, 3.9932], [0.0, 5.9898, 5.9898], [1.9966, 3.9932, 5.9898], [1.9966, 5.9898, 3.9932], [0.0, 3.9932, 7.9864], [0.0, 5.9898, 9.983], [1.9966, 3.9932, 9.983], [1.9966, 5.9898, 7.9864], [0.0, 7.9864, 0.0], [0.0, 9.983, 1.9966], [1.9966, 7.9864, 1.9966], [1.9966, 9.983, 0.0], [0.0, 7.9864, 3.9932], [0.0, 9.983, 5.9898], [1.9966, 7.9864, 5.9898], [1.9966, 9.983, 3.9932], [0.0, 7.9864, 7.9864], [0.0, 9.983, 9.983], [1.9966, 7.9864, 9.983], [1.9966, 9.983, 7.9864], [3.9932, 0.0, 0.0], [3.9932, 1.9966, 1.9966], [5.9898, 0.0, 1.9966], [5.9898, 1.9966, 0.0], [3.9932, 0.0, 3.9932], [3.9932, 1.9966, 5.9898], [5.9898, 0.0, 5.9898], [5.9898, 1.9966, 3.9932], [3.9932, 0.0, 7.9864], [3.9932, 1.9966, 9.983], [5.9898, 0.0, 9.983], [5.9898, 1.9966, 7.9864], [3.9932, 3.9932, 0.0], [3.9932, 5.9898, 1.9966], [5.9898, 3.9932, 1.9966], [5.9898, 5.9898, 0.0], [3.9932, 3.9932, 3.9932], [3.9932, 5.9898, 5.9898], [5.9898, 3.9932, 5.9898], [5.9898, 5.9898, 3.9932], [3.9932, 3.9932, 7.9864], [3.9932, 5.9898, 9.983], [5.9898, 3.9932, 9.983], [5.9898, 5.9898, 7.9864], [3.9932, 7.9864, 0.0], [3.9932, 9.983, 1.9966], [5.9898, 7.9864, 1.9966], [5.9898, 9.983, 0.0], [3.9932, 7.9864, 3.9932], [3.9932, 9.983, 5.9898], [5.9898, 7.9864, 5.9898], [5.9898, 9.983, 3.9932], [3.9932, 7.9864, 7.9864], [3.9932, 9.983, 9.983], [5.9898, 7.9864, 9.983], [5.9898, 9.983, 7.9864], [7.9864, 0.0, 0.0], [7.9864, 1.9966, 1.9966], [9.983, 0.0, 1.9966], [9.983, 1.9966, 0.0], [7.9864, 0.0, 3.9932], [7.9864, 1.9966, 5.9898], [9.983, 0.0, 5.9898], [9.983, 1.9966, 3.9932], [7.9864, 0.0, 7.9864], [7.9864, 1.9966, 9.983], [9.983, 0.0, 9.983], [9.983, 1.9966, 7.9864], [7.9864, 3.9932, 0.0], [7.9864, 5.9898, 1.9966], [9.983, 3.9932, 1.9966], [9.983, 5.9898, 0.0], [7.9864, 3.9932, 3.9932], [7.9864, 5.9898, 5.9898], [9.983, 3.9932, 5.9898], [9.983, 5.9898, 3.9932], [7.9864, 3.9932, 7.9864], [7.9864, 5.9898, 9.983], [9.983, 3.9932, 9.983], [9.983, 5.9898, 7.9864], [7.9864, 7.9864, 0.0], [7.9864, 9.983, 1.9966], [9.983, 7.9864, 1.9966], [9.983, 9.983, 0.0], [7.9864, 7.9864, 3.9932], [7.9864, 9.983, 5.9898], [9.983, 7.9864, 5.9898], [9.983, 9.983, 3.9932], [7.9864, 7.9864, 7.9864], [7.9864, 9.983, 9.983], [9.983, 7.9864, 9.983], [9.983, 9.983, 7.9864]]}, "relaxed_by_dft_angstrom": {"symbols": ["Al", "Al", "Al", "Al", "Al", "Al", "Al", "Al", "Al", "Al", "Al", "Al", "Al", "Al", "Al", "Al", "Al", "Al", "Al", "Al", "Al", "Al", "Al", "Al", "Al", "Al", "Al", "Al", "Al", "Al", "Al", "Al", "Al", "Al", "Al", "Al", "Al", "Al", "Al", "Al", "Al", "Al", "Al", "Al", "Al", "Al", "Al", "Al", "Al", "Al", "Al", "Al", "Al", "Al", "Al", "Al", "Al", "Al", "Al", "Al", "Al", "Al", "Al", "Al", "Al", "Al", "Al", "Al", "Al", "Al", "Al", "Al", "Al", "Al", "Al", "Al", "Al", "Al", "Al", "Al", "Al", "Al", "Al", "Al", "Al", "Al", "Al", "Al", "Al", "Al", "Al", "Al", "Al", "Al", "Al", "Al", "Al", "Al", "Al", "Al", "Al", "Al", "Al", "Al", "Al", "Al", "Al", "Al"], "cell": [[11.9796, 0.0, 0.0], [0.0, 11.9796, 0.0], [0.0, 0.0, 11.9796]], "positions": [[0.0, 0.0, -0.0], [0.0, 1.9966, 1.9966], [1.9966, 0.0, 1.9966], [1.9966, 1.9966, -0.0], [0.0, 0.0, 3.9932], [0.0, 1.9966, 5.9898], [1.9966, 0.0, 5.9898], [1.9966, 1.9966, 3.9932], [0.0, 0.0, 7.9864], [0.0, 1.9966, 9.983], [1.9966, 0.0, 9.983], [1.9966, 1.9966, 7.9864], [0.0, 3.9932, -0.0], [0.0, 5.9898, 1.9966], [1.9966, 3.9932, 1.9966], [1.9966, 5.9898, -0.0], [0.0, 3.9932, 3.9932], [0.0, 5.9898, 5.9898], [1.9966, 3.9932, 5.9898], [1.9966, 5.9898, 3.9932], [0.0, 3.9932, 7.9864], [0.0, 5.9898, 9.983], [1.9966, 3.9932, 9.983], [1.9966, 5.9898, 7.9864], [0.0, 7.9864, -0.0], [0.0, 9.983, 1.9966], [1.9966, 7.9864, 1.9966], [1.9966, 9.983, -0.0], [0.0, 7.9864, 3.9932], [0.0, 9.983, 5.9898], [1.9966, 7.9864, 5.9898], [1.9966, 9.983, 3.9932], [0.0, 7.9864, 7.9864], [0.0, 9.983, 9.983], [1.9966, 7.9864, 9.983], [1.9966, 9.983, 7.9864], [3.9932, 0.0, -0.0], [3.9932, 1.9966, 1.9966], [5.9898, 0.0, 1.9966], [5.9898, 1.9966, -0.0], [3.9932, 0.0, 3.9932], [3.9932, 1.9966, 5.9898], [5.9898, 0.0, 5.9898], [5.9898, 1.9966, 3.9932], [3.9932, 0.0, 7.9864], [3.9932, 1.9966, 9.983], [5.9898, 0.0, 9.983], [5.9898, 1.9966, 7.9864], [3.9932, 3.9932, -0.0], [3.9932, 5.9898, 1.9966], [5.9898, 3.9932, 1.9966], [5.9898, 5.9898, -0.0], [3.9932, 3.9932, 3.9932], [3.9932, 5.9898, 5.9898], [5.9898, 3.9932, 5.9898], [5.9898, 5.9898, 3.9932], [3.9932, 3.9932, 7.9864], [3.9932, 5.9898, 9.983], [5.9898, 3.9932, 9.983], [5.9898, 5.9898, 7.9864], [3.9932, 7.9864, -0.0], [3.9932, 9.983, 1.9966], [5.9898, 7.9864, 1.9966], [5.9898, 9.983, -0.0], [3.9932, 7.9864, 3.9932], [3.9932, 9.983, 5.9898], [5.9898, 7.9864, 5.9898], [5.9898, 9.983, 3.9932], [3.9932, 7.9864, 7.9864], [3.9932, 9.983, 9.983], [5.9898, 7.9864, 9.983], [5.9898, 9.983, 7.9864], [7.9864, 0.0, -0.0], [7.9864, 1.9966, 1.9966], [9.983, 0.0, 1.9966], [9.983, 1.9966, -0.0], [7.9864, 0.0, 3.9932], [7.9864, 1.9966, 5.9898], [9.983, 0.0, 5.9898], [9.983, 1.9966, 3.9932], [7.9864, 0.0, 7.9864], [7.9864, 1.9966, 9.983], [9.983, 0.0, 9.983], [9.983, 1.9966, 7.9864], [7.9864, 3.9932, -0.0], [7.9864, 5.9898, 1.9966], [9.983, 3.9932, 1.9966], [9.983, 5.9898, -0.0], [7.9864, 3.9932, 3.9932], [7.9864, 5.9898, 5.9898], [9.983, 3.9932, 5.9898], [9.983, 5.9898, 3.9932], [7.9864, 3.9932, 7.9864], [7.9864, 5.9898, 9.983], [9.983, 3.9932, 9.983], [9.983, 5.9898, 7.9864], [7.9864, 7.9864, -0.0], [7.9864, 9.983, 1.9966], [9.983, 7.9864, 1.9966], [9.983, 9.983, -0.0], [7.9864, 7.9864, 3.9932], [7.9864, 9.983, 5.9898], [9.983, 7.9864, 5.9898], [9.983, 9.983, 3.9932], [7.9864, 7.9864, 7.9864], [7.9864, 9.983, 9.983], [9.983, 7.9864, 9.983], [9.983, 9.983, 7.9864]]}}, {"cell": "grain with one Ga", "site": "in place of one Al, 12 neighbours at 2.84 Å and the next at 3.99", "energy_from_the_grain_eV": 0.0, "k_mesh": [8, 8, 8], "energy_eV": -61613.940300029644, "stress_GPa": [[-0.0889, 0.0, -0.0], [0.0, -0.0889, -0.0], [-0.0, -0.0, -0.0889]], "total_site_moment_bohr_magnetons": 0.0, "start_made_by": "relaxation in the learned potential PET-OMat", "start_angstrom": {"symbols": ["Ga", "Al", "Al", "Al", "Al", "Al", "Al", "Al", "Al", "Al", "Al", "Al", "Al", "Al", "Al", "Al", "Al", "Al", "Al", "Al", "Al", "Al", "Al", "Al", "Al", "Al", "Al", "Al", "Al", "Al", "Al", "Al", "Al", "Al", "Al", "Al", "Al", "Al", "Al", "Al", "Al", "Al", "Al", "Al", "Al", "Al", "Al", "Al", "Al", "Al", "Al", "Al", "Al", "Al", "Al", "Al", "Al", "Al", "Al", "Al", "Al", "Al", "Al", "Al", "Al", "Al", "Al", "Al", "Al", "Al", "Al", "Al", "Al", "Al", "Al", "Al", "Al", "Al", "Al", "Al", "Al", "Al", "Al", "Al", "Al", "Al", "Al", "Al", "Al", "Al", "Al", "Al", "Al", "Al", "Al", "Al", "Al", "Al", "Al", "Al", "Al", "Al", "Al", "Al", "Al", "Al", "Al", "Al"], "cell": [[11.9796, 0.0, 0.0], [0.0, 11.9796, 0.0], [0.0, 0.0, 11.9796]], "positions": [[0.001141, 0.002503, 0.005775], [0.001141, 2.008802, 2.012075], [2.007441, 0.002503, 2.012075], [2.007441, 2.008802, 0.005775], [0.001141, 0.002503, 3.998145], [0.001141, 1.998461, 5.995575], [1.9971, 0.002503, 5.995575], [1.999561, 2.000923, 4.000669], [0.001141, 0.002503, 7.993005], [0.001141, 2.008802, 9.979076], [2.007441, 0.002503, 9.979076], [1.999561, 2.000923, 7.990481], [0.001141, 3.994873, 0.005775], [0.001141, 5.992303, 2.001733], [1.999561, 3.997397, 2.004195], [1.9971, 5.992303, 0.005775], [0.001141, 3.998645, 4.001917], [0.001141, 5.992303, 5.995575], [1.998352, 3.996495, 5.995575], [1.998352, 5.992303, 3.999767], [0.001141, 3.998645, 7.989233], [0.001141, 5.992303, 9.989417], [1.999561, 3.997397, 9.986955], [1.998352, 5.992303, 7.991383], [0.001141, 7.989733, 0.005775], [0.001141, 9.975804, 2.012075], [1.999561, 7.987209, 2.004195], [2.007441, 9.975804, 0.005775], [0.001141, 7.985961, 4.001917], [0.001141, 9.986145, 5.995575], [1.998352, 7.988111, 5.995575], [1.999561, 9.983683, 4.000669], [0.001141, 7.985961, 7.989233], [0.001141, 9.975804, 9.979076], [1.999561, 7.987209, 9.986955], [1.999561, 9.983683, 7.990481], [3.993511, 0.002503, 0.005775], [3.996035, 2.000923, 2.004195], [5.990941, 0.002503, 2.001733], [5.990941, 1.998461, 0.005775], [3.997283, 0.002503, 4.001917], [3.995133, 1.999714, 5.995575], [5.990941, 0.002503, 5.995575], [5.990941, 1.999714, 3.999767], [3.997283, 0.002503, 7.989233], [3.996035, 2.000923, 9.986955], [5.990941, 0.002503, 9.989417], [5.990941, 1.999714, 7.991383], [3.997283, 3.998645, 0.005775], [3.995133, 5.992303, 2.002986], [5.990941, 3.996495, 2.002986], [5.990941, 5.992303, 0.005775], [3.995436, 3.996798, 4.00007], [3.99445, 5.992303, 5.995575], [5.990941, 3.995812, 5.995575], [5.990941, 5.992303, 3.999084], [3.995436, 3.996798, 7.99108], [3.995133, 5.992303, 9.988164], [5.990941, 3.996495, 9.988164], [5.990941, 5.992303, 7.992066], [3.997283, 7.985961, 0.005775], [3.996035, 9.983683, 2.004195], [5.990941, 7.988111, 2.002986], [5.990941, 9.986145, 0.005775], [3.995436, 7.987808, 4.00007], [3.995133, 9.984892, 5.995575], [5.990941, 7.988794, 5.995575], [5.990941, 9.984892, 3.999767], [3.995436, 7.987808, 7.99108], [3.996035, 9.983683, 9.986955], [5.990941, 7.988111, 9.988164], [5.990941, 9.984892, 7.991383], [7.988371, 0.002503, 0.005775], [7.985847, 2.000923, 2.004195], [9.974442, 0.002503, 2.012075], [9.974442, 2.008802, 0.005775], [7.984599, 0.002503, 4.001917], [7.98675, 1.999714, 5.995575], [9.984783, 0.002503, 5.995575], [9.982321, 2.000923, 4.000669], [7.984599, 0.002503, 7.989233], [7.985847, 2.000923, 9.986955], [9.974442, 0.002503, 9.979076], [9.982321, 2.000923, 7.990481], [7.984599, 3.998645, 0.005775], [7.98675, 5.992303, 2.002986], [9.982321, 3.997397, 2.004195], [9.984783, 5.992303, 0.005775], [7.986447, 3.996798, 4.00007], [7.987432, 5.992303, 5.995575], [9.983531, 3.996495, 5.995575], [9.983531, 5.992303, 3.999767], [7.986447, 3.996798, 7.99108], [7.98675, 5.992303, 9.988164], [9.982321, 3.997397, 9.986955], [9.983531, 5.992303, 7.991383], [7.984599, 7.985961, 0.005775], [7.985847, 9.983683, 2.004195], [9.982321, 7.987209, 2.004195], [9.974442, 9.975804, 0.005775], [7.986447, 7.987808, 4.00007], [7.98675, 9.984892, 5.995575], [9.983531, 7.988111, 5.995575], [9.982321, 9.983683, 4.000669], [7.986447, 7.987808, 7.99108], [7.985847, 9.983683, 9.986955], [9.982321, 7.987209, 9.986955], [9.982321, 9.983683, 7.990481]]}, "relaxed_by_dft_angstrom": {"symbols": ["Ga", "Al", "Al", "Al", "Al", "Al", "Al", "Al", "Al", "Al", "Al", "Al", "Al", "Al", "Al", "Al", "Al", "Al", "Al", "Al", "Al", "Al", "Al", "Al", "Al", "Al", "Al", "Al", "Al", "Al", "Al", "Al", "Al", "Al", "Al", "Al", "Al", "Al", "Al", "Al", "Al", "Al", "Al", "Al", "Al", "Al", "Al", "Al", "Al", "Al", "Al", "Al", "Al", "Al", "Al", "Al", "Al", "Al", "Al", "Al", "Al", "Al", "Al", "Al", "Al", "Al", "Al", "Al", "Al", "Al", "Al", "Al", "Al", "Al", "Al", "Al", "Al", "Al", "Al", "Al", "Al", "Al", "Al", "Al", "Al", "Al", "Al", "Al", "Al", "Al", "Al", "Al", "Al", "Al", "Al", "Al", "Al", "Al", "Al", "Al", "Al", "Al", "Al", "Al", "Al", "Al", "Al", "Al"], "cell": [[11.9796, 0.0, 0.0], [0.0, 11.9796, 0.0], [0.0, 0.0, 11.9796]], "positions": [[0.001141, 0.002503, 0.005775], [0.001141, 2.008802, 2.012074], [2.00744, 0.002503, 2.012074], [2.00744, 2.008802, 0.005775], [0.001141, 0.002503, 3.998145], [0.001141, 1.998461, 5.995575], [1.997099, 0.002503, 5.995575], [1.999561, 2.000923, 4.000669], [0.001141, 0.002503, 7.993005], [0.001141, 2.008802, 9.979076], [2.00744, 0.002503, 9.979076], [1.999561, 2.000923, 7.990481], [0.001141, 3.994873, 0.005775], [0.001141, 5.992303, 2.001733], [1.999561, 3.997397, 2.004195], [1.997099, 5.992303, 0.005775], [0.001141, 3.998645, 4.001917], [0.001141, 5.992303, 5.995575], [1.998352, 3.996495, 5.995575], [1.998352, 5.992303, 3.999767], [0.001141, 3.998645, 7.989233], [0.001141, 5.992303, 9.989417], [1.999561, 3.997397, 9.986955], [1.998352, 5.992303, 7.991383], [0.001141, 7.989733, 0.005775], [0.001141, 9.975804, 2.012074], [1.999561, 7.987209, 2.004195], [2.00744, 9.975804, 0.005775], [0.001141, 7.985961, 4.001917], [0.001141, 9.986145, 5.995575], [1.998352, 7.988111, 5.995575], [1.999561, 9.983683, 4.000669], [0.001141, 7.985961, 7.989233], [0.001141, 9.975804, 9.979076], [1.999561, 7.987209, 9.986955], [1.999561, 9.983683, 7.990481], [3.993511, 0.002503, 0.005775], [3.996035, 2.000923, 2.004195], [5.990941, 0.002503, 2.001733], [5.990941, 1.998461, 0.005775], [3.997283, 0.002503, 4.001917], [3.995133, 1.999714, 5.995575], [5.990941, 0.002503, 5.995575], [5.990941, 1.999714, 3.999767], [3.997283, 0.002503, 7.989233], [3.996035, 2.000923, 9.986955], [5.990941, 0.002503, 9.989417], [5.990941, 1.999714, 7.991383], [3.997283, 3.998645, 0.005775], [3.995133, 5.992303, 2.002986], [5.990941, 3.996495, 2.002986], [5.990941, 5.992303, 0.005775], [3.995436, 3.996798, 4.00007], [3.99445, 5.992303, 5.995575], [5.990941, 3.995812, 5.995575], [5.990941, 5.992303, 3.999084], [3.995436, 3.996798, 7.99108], [3.995133, 5.992303, 9.988164], [5.990941, 3.996495, 9.988164], [5.990941, 5.992303, 7.992066], [3.997283, 7.985961, 0.005775], [3.996035, 9.983683, 2.004195], [5.990941, 7.988111, 2.002986], [5.990941, 9.986145, 0.005775], [3.995436, 7.987808, 4.00007], [3.995133, 9.984892, 5.995575], [5.990941, 7.988794, 5.995575], [5.990941, 9.984892, 3.999767], [3.995436, 7.987808, 7.99108], [3.996035, 9.983683, 9.986955], [5.990941, 7.988111, 9.988164], [5.990941, 9.984892, 7.991383], [7.988371, 0.002503, 0.005775], [7.985847, 2.000923, 2.004195], [9.974442, 0.002503, 2.012074], [9.974442, 2.008802, 0.005775], [7.984599, 0.002503, 4.001917], [7.986749, 1.999714, 5.995575], [9.984783, 0.002503, 5.995575], [9.982321, 2.000923, 4.000669], [7.984599, 0.002503, 7.989233], [7.985847, 2.000923, 9.986955], [9.974442, 0.002503, 9.979076], [9.982321, 2.000923, 7.990481], [7.984599, 3.998645, 0.005775], [7.986749, 5.992303, 2.002986], [9.982321, 3.997397, 2.004195], [9.984783, 5.992303, 0.005775], [7.986446, 3.996798, 4.00007], [7.987432, 5.992303, 5.995575], [9.98353, 3.996495, 5.995575], [9.98353, 5.992303, 3.999767], [7.986446, 3.996798, 7.99108], [7.986749, 5.992303, 9.988164], [9.982321, 3.997397, 9.986955], [9.98353, 5.992303, 7.991383], [7.984599, 7.985961, 0.005775], [7.985847, 9.983683, 2.004195], [9.982321, 7.987209, 2.004195], [9.974442, 9.975804, 0.005775], [7.986446, 7.987808, 4.00007], [7.986749, 9.984892, 5.995575], [9.98353, 7.988111, 5.995575], [9.982321, 9.983683, 4.000669], [7.986446, 7.987808, 7.99108], [7.985847, 9.983683, 9.986955], [9.982321, 7.987209, 9.986955], [9.982321, 9.983683, 7.990481]]}}, {"cell": "clean Σ5(210) tilt boundary", "dft_version": "0.2.0", "k_mesh": [6, 6, 3], "energy_eV": -47550.19484533505, "stress_GPa": [[1.1474, -0.0081, -0.0305], [-0.0081, 1.0438, -0.0202], [-0.0305, -0.0202, -0.1638]], "total_site_moment_bohr_magnetons": 0.0, "start_made_by": "relaxation in the learned potential PET-OMat", "start_angstrom": {"symbols": ["Al", "Al", "Al", "Al", "Al", "Al", "Al", "Al", "Al", "Al", "Al", "Al", "Al", "Al", "Al", "Al", "Al", "Al", "Al", "Al", "Al", "Al", "Al", "Al", "Al", "Al", "Al", "Al", "Al", "Al", "Al", "Al", "Al", "Al", "Al", "Al", "Al", "Al", "Al", "Al", "Al", "Al", "Al", "Al", "Al", "Al", "Al", "Al", "Al", "Al", "Al", "Al", "Al", "Al", "Al", "Al", "Al", "Al", "Al", "Al", "Al", "Al", "Al", "Al", "Al", "Al", "Al", "Al", "Al", "Al", "Al", "Al", "Al", "Al", "Al", "Al", "Al", "Al", "Al", "Al", "Al", "Al", "Al", "Al", "Al", "Al", "Al", "Al"], "cell": [[7.9864, 0.0, 0.0], [0.0, 8.929067, 0.0], [1.963323, -0.967316, 20.647925]], "positions": [[3.969121, 7.983656, 16.327994], [3.970422, 5.319845, 17.03033], [1.972177, 7.093885, 17.963649], [1.97211, 4.444408, 18.904418], [3.968736, 6.201106, 19.753597], [9.958331, -0.945847, 20.659217], [2.005004, 1.803582, 0.916911], [4.00163, 3.560279, 1.76609], [4.001562, 0.910802, 2.706859], [2.003317, 2.684842, 3.640178], [2.004619, 0.021032, 4.342514], [1.979569, 6.159783, 15.052795], [3.98274, 8.010216, 13.777139], [1.985715, 0.882248, 13.066823], [1.986866, 7.1207, 12.142896], [3.984285, 0.014464, 11.191094], [7.97837, 6.23461, 10.335254], [1.989455, 7.990224, 9.479414], [3.986874, 0.883988, 8.527612], [3.988024, 7.122439, 7.603685], [1.990999, -0.005528, 6.893369], [3.99417, 1.844905, 5.617713], [5.965721, 3.519122, 16.327994], [5.967022, 0.855312, 17.03033], [3.968777, 2.629352, 17.963649], [3.96871, -0.020125, 18.904418], [5.965336, 1.736572, 19.753597], [3.968531, 3.518686, 20.659217], [4.001604, 6.268115, 0.916911], [5.99823, 8.024813, 1.76609], [5.998162, 5.375336, 2.706859], [3.999917, 7.149376, 3.640178], [4.001219, 4.485565, 4.342514], [3.976169, 1.695249, 15.052795], [5.97934, 3.545683, 13.777139], [3.982315, 5.346782, 13.066823], [3.983466, 2.656167, 12.142896], [5.980885, 4.478997, 11.191094], [1.98857, 1.770077, 10.335254], [3.986055, 3.52569, 9.479414], [5.983474, 5.348521, 8.527612], [5.984624, 2.657906, 7.603685], [3.987599, 4.459005, 6.893369], [5.99077, 6.309438, 5.617713], [7.962321, 7.983656, 16.327994], [7.963622, 5.319845, 17.03033], [5.965377, 7.093885, 17.963649], [5.96531, 4.444408, 18.904418], [7.961936, 6.201106, 19.753597], [5.965131, -0.945847, 20.659217], [5.998204, 1.803582, 0.916911], [7.99483, 3.560279, 1.76609], [7.994762, 0.910802, 2.706859], [5.996517, 2.684842, 3.640178], [5.997819, 0.021032, 4.342514], [5.972769, 6.159783, 15.052795], [7.97594, 8.010216, 13.777139], [5.978915, 0.882248, 13.066823], [5.980066, 7.1207, 12.142896], [7.977485, 0.014464, 11.191094], [3.98517, 6.23461, 10.335254], [5.982655, 7.990224, 9.479414], [7.980074, 0.883988, 8.527612], [7.981224, 7.122439, 7.603685], [5.984199, -0.005528, 6.893369], [7.98737, 1.844905, 5.617713], [1.972521, 3.519122, 16.327994], [1.973822, 0.855312, 17.03033], [7.961977, 2.629352, 17.963649], [7.96191, -0.020125, 18.904418], [1.972136, 1.736572, 19.753597], [7.961731, 3.518686, 20.659217], [7.994804, 6.268115, 0.916911], [2.00503, 8.024813, 1.76609], [2.004962, 5.375336, 2.706859], [7.993117, 7.149376, 3.640178], [7.994419, 4.485565, 4.342514], [7.969369, 1.695249, 15.052795], [1.98614, 3.545683, 13.777139], [7.975515, 5.346782, 13.066823], [7.976666, 2.656167, 12.142896], [1.987685, 4.478997, 11.191094], [5.98177, 1.770077, 10.335254], [7.979255, 3.52569, 9.479414], [1.990274, 5.348521, 8.527612], [1.991424, 2.657906, 7.603685], [7.980799, 4.459005, 6.893369], [1.99757, 6.309438, 5.617713]]}, "relaxed_by_dft_angstrom": {"symbols": ["Al", "Al", "Al", "Al", "Al", "Al", "Al", "Al", "Al", "Al", "Al", "Al", "Al", "Al", "Al", "Al", "Al", "Al", "Al", "Al", "Al", "Al", "Al", "Al", "Al", "Al", "Al", "Al", "Al", "Al", "Al", "Al", "Al", "Al", "Al", "Al", "Al", "Al", "Al", "Al", "Al", "Al", "Al", "Al", "Al", "Al", "Al", "Al", "Al", "Al", "Al", "Al", "Al", "Al", "Al", "Al", "Al", "Al", "Al", "Al", "Al", "Al", "Al", "Al", "Al", "Al", "Al", "Al", "Al", "Al", "Al", "Al", "Al", "Al", "Al", "Al", "Al", "Al", "Al", "Al", "Al", "Al", "Al", "Al", "Al", "Al", "Al", "Al"], "cell": [[7.9864, 0.0, 0.0], [0.0, 8.929067, 0.0], [1.963323, -0.967316, 20.647925]], "positions": [[3.97259, 7.97898, 16.325213], [3.972203, 5.308927, 17.015453], [1.974022, 7.07277, 17.953382], [1.972997, 4.421212, 18.898987], [3.969067, 6.188509, 19.753048], [9.958331, -0.945848, 20.659217], [2.004673, 1.816178, 0.91746], [4.000743, 3.583476, 1.771521], [3.999718, 0.931918, 2.717126], [2.001537, 2.695761, 3.655055], [2.00115, 0.025707, 4.345295], [1.978063, 6.17674, 15.056726], [3.980667, 8.007582, 13.782592], [1.9841, 0.87279, 13.089037], [1.985766, 7.104908, 12.143829], [3.983712, 0.001213, 11.19996], [7.97837, 6.234611, 10.335254], [1.990027, 8.003474, 9.470548], [3.987973, 0.89978, 8.526679], [3.98964, 7.131898, 7.581471], [1.993072, -0.002894, 6.887916], [3.995676, 1.827947, 5.613782], [5.96919, 3.514447, 16.325213], [5.968803, 0.844393, 17.015453], [3.970622, 2.608236, 17.953382], [3.969597, -0.043322, 18.898987], [5.965667, 1.723976, 19.753048], [3.968531, 3.518686, 20.659217], [4.001273, 6.280712, 0.91746], [5.997343, 8.04801, 1.771521], [5.996318, 5.396451, 2.717126], [3.998137, 7.160294, 3.655055], [3.99775, 4.490241, 4.345295], [3.974663, 1.712207, 15.056726], [5.977267, 3.543048, 13.782592], [3.9807, 5.337323, 13.089037], [3.982366, 2.640374, 12.143829], [5.980312, 4.465747, 11.19996], [1.98857, 1.770077, 10.335254], [3.986627, 3.538941, 9.470548], [5.984573, 5.364313, 8.526679], [5.98624, 2.667364, 7.581471], [3.989672, 4.461639, 6.887916], [5.992276, 6.292481, 5.613782], [7.96579, 7.97898, 16.325213], [7.965403, 5.308927, 17.015453], [5.967222, 7.07277, 17.953382], [5.966197, 4.421212, 18.898987], [7.962267, 6.188509, 19.753048], [5.965131, -0.945848, 20.659217], [5.997873, 1.816178, 0.91746], [7.993943, 3.583476, 1.771521], [7.992918, 0.931918, 2.717126], [5.994737, 2.695761, 3.655055], [5.99435, 0.025707, 4.345295], [5.971263, 6.17674, 15.056726], [7.973867, 8.007582, 13.782592], [5.9773, 0.87279, 13.089037], [5.978966, 7.104908, 12.143829], [7.976912, 0.001213, 11.19996], [3.98517, 6.234611, 10.335254], [5.983227, 8.003474, 9.470548], [7.981173, 0.89978, 8.526679], [7.98284, 7.131898, 7.581471], [5.986272, -0.002894, 6.887916], [7.988876, 1.827947, 5.613782], [1.97599, 3.514447, 16.325213], [1.975603, 0.844393, 17.015453], [7.963822, 2.608236, 17.953382], [7.962797, -0.043322, 18.898987], [1.972467, 1.723976, 19.753048], [7.961731, 3.518686, 20.659217], [7.994473, 6.280712, 0.91746], [2.004143, 8.04801, 1.771521], [2.003118, 5.396451, 2.717126], [7.991337, 7.160294, 3.655055], [7.99095, 4.490241, 4.345295], [7.967863, 1.712207, 15.056726], [1.984067, 3.543048, 13.782592], [7.9739, 5.337323, 13.089037], [7.975566, 2.640374, 12.143829], [1.987112, 4.465747, 11.19996], [5.98177, 1.770077, 10.335254], [7.979827, 3.538941, 9.470548], [1.991373, 5.364313, 8.526679], [1.99304, 2.667364, 7.581471], [7.982872, 4.461639, 6.887916], [1.999076, 6.292481, 5.613782]]}}, {"cell": "Σ5(210) tilt boundary with one Ga", "site": "in place of one Al, 0.0 Å from site 1, with like sites only 2.54 Å apart, 10 neighbours at 2.51–3.08 Å and the next at 3.86", "energy_from_the_grain_eV": -0.3, "k_mesh": [6, 6, 3], "energy_eV": -50800.14004304413, "stress_GPa": [[1.1416, -0.0068, -0.0215], [-0.0068, 0.9621, -0.0183], [-0.0215, -0.0183, -0.1196]], "total_site_moment_bohr_magnetons": 0.0, "start_made_by": "relaxation in the learned potential PET-OMat", "start_angstrom": {"symbols": ["Al", "Al", "Al", "Al", "Al", "Al", "Al", "Al", "Al", "Al", "Al", "Al", "Ga", "Al", "Al", "Al", "Al", "Al", "Al", "Al", "Al", "Al", "Al", "Al", "Al", "Al", "Al", "Al", "Al", "Al", "Al", "Al", "Al", "Al", "Al", "Al", "Al", "Al", "Al", "Al", "Al", "Al", "Al", "Al", "Al", "Al", "Al", "Al", "Al", "Al", "Al", "Al", "Al", "Al", "Al", "Al", "Al", "Al", "Al", "Al", "Al", "Al", "Al", "Al", "Al", "Al", "Al", "Al", "Al", "Al", "Al", "Al", "Al", "Al", "Al", "Al", "Al", "Al", "Al", "Al", "Al", "Al", "Al", "Al", "Al", "Al", "Al", "Al"], "cell": [[7.9864, 0.0, 0.0], [0.0, 8.929067, 0.0], [1.963323, -0.967316, 20.647925]], "positions": [[3.969789, 7.987701, 16.295061], [3.969991, 5.314998, 16.993233], [1.981598, 7.075894, 17.945906], [1.978023, 4.424384, 18.905902], [3.968176, 6.192086, 19.750574], [9.958362, -0.944805, 20.658805], [2.003643, 1.815486, 0.918432], [3.999858, 3.583529, 1.776906], [3.997647, 0.931244, 2.720599], [1.999758, 2.694916, 3.65921], [1.998489, 0.025435, 4.350514], [1.926872, 6.14115, 15.079786], [3.982746, 8.033952, 13.784484], [1.975806, 0.880538, 13.0941], [1.990219, 7.108487, 12.157808], [3.986279, 0.012517, 11.20242], [7.980992, 6.240069, 10.333589], [1.994158, 8.010032, 9.478039], [3.989706, 0.909611, 8.527028], [3.991317, 7.138655, 7.594209], [1.994594, 0.002849, 6.892925], [3.994489, 1.832184, 5.620014], [5.975634, 3.512194, 16.338891], [5.960112, 0.843133, 17.012813], [3.968785, 2.616607, 17.963076], [3.968785, -0.041673, 18.893272], [5.963986, 1.722905, 19.757161], [3.967594, 3.520289, 20.66686], [4.000537, 6.282298, 0.921414], [5.99653, 8.049613, 1.776791], [5.994574, 5.396283, 2.722485], [3.99653, 7.16003, 3.658832], [3.994758, 4.490607, 4.354165], [3.971726, 1.780525, 15.081085], [5.986001, 3.541429, 13.792888], [3.983199, 5.340694, 13.125759], [3.984823, 2.637012, 12.161949], [5.975052, 4.469436, 11.209298], [1.9917, 1.775459, 10.340286], [3.989304, 3.543804, 9.479433], [5.984216, 5.372135, 8.537524], [5.989479, 2.674924, 7.584678], [3.991123, 4.469346, 6.89818], [5.98981, 6.295931, 5.621261], [7.962243, 7.973065, 16.331556], [7.96305, 5.302108, 17.051404], [5.955731, 7.075622, 17.945864], [5.959761, 4.4241, 18.906629], [7.96166, 6.193093, 19.759167], [5.96337, -0.945171, 20.658924], [5.996691, 1.816518, 0.92108], [7.993187, 3.583405, 1.776292], [7.991039, 0.931258, 2.720792], [5.992733, 2.695932, 3.659955], [5.991444, 0.026687, 4.351594], [6.019014, 6.140426, 15.076807], [7.975779, 8.005651, 13.789448], [5.989416, 0.879284, 13.09392], [5.979293, 7.108026, 12.15667], [7.979804, 0.003251, 11.203715], [3.98747, 6.24476, 10.359018], [5.984504, 8.010308, 9.478176], [7.98356, 0.906221, 8.531474], [7.984429, 7.139061, 7.58288], [5.987548, 0.002846, 6.893862], [7.988335, 1.831886, 5.620433], [1.963314, 3.511353, 16.339351], [1.979599, 0.8428, 17.013018], [7.961812, 2.598314, 17.96765], [7.962398, -0.047455, 18.900046], [1.972787, 1.723025, 19.757009], [7.961025, 3.520738, 20.663956], [7.993575, 6.282405, 0.921797], [2.003176, 8.048207, 1.773549], [2.001649, 5.396419, 2.722786], [7.989481, 7.159792, 3.659689], [7.988338, 4.490039, 4.351941], [7.966843, 1.700425, 15.06371], [1.978935, 3.5435, 13.792682], [7.975189, 5.338767, 13.072552], [7.978221, 2.649505, 12.138124], [1.998112, 4.469891, 11.209797], [5.984073, 1.775212, 10.340391], [7.982656, 3.546699, 9.473807], [1.995514, 5.372239, 8.537607], [1.993514, 2.675073, 7.584601], [7.984219, 4.470861, 6.894753], [1.999241, 6.29525, 5.621313]]}, "relaxed_by_dft_angstrom": {"symbols": ["Al", "Al", "Al", "Al", "Al", "Al", "Al", "Al", "Al", "Al", "Al", "Al", "Ga", "Al", "Al", "Al", "Al", "Al", "Al", "Al", "Al", "Al", "Al", "Al", "Al", "Al", "Al", "Al", "Al", "Al", "Al", "Al", "Al", "Al", "Al", "Al", "Al", "Al", "Al", "Al", "Al", "Al", "Al", "Al", "Al", "Al", "Al", "Al", "Al", "Al", "Al", "Al", "Al", "Al", "Al", "Al", "Al", "Al", "Al", "Al", "Al", "Al", "Al", "Al", "Al", "Al", "Al", "Al", "Al", "Al", "Al", "Al", "Al", "Al", "Al", "Al", "Al", "Al", "Al", "Al", "Al", "Al", "Al", "Al", "Al", "Al", "Al", "Al"], "cell": [[7.9864, 0.0, 0.0], [0.0, 8.929067, 0.0], [1.963323, -0.967316, 20.647925]], "positions": [[3.969861, 7.9867, 16.282285], [3.970567, 5.317369, 17.003304], [1.981122, 7.080502, 17.947896], [1.97384, 4.42989, 18.905322], [3.967399, 6.195592, 19.749975], [9.957293, -0.94501, 20.659686], [2.002504, 1.812636, 0.916777], [3.998409, 3.580117, 1.774171], [3.998964, 0.93144, 2.717542], [2.002232, 2.699292, 3.654002], [2.002573, 0.032056, 4.349035], [1.936091, 6.130612, 15.07968], [3.985767, 8.017792, 13.777049], [1.986848, 0.878798, 13.0936], [1.98967, 7.11103, 12.157635], [3.985992, 0.013536, 11.204208], [7.980187, 6.240951, 10.344723], [1.992764, 8.006624, 9.485899], [3.987688, 0.901301, 8.531403], [3.989322, 7.134299, 7.600928], [1.992808, 0.001221, 6.894827], [3.994608, 1.841655, 5.620748], [5.974125, 3.509161, 16.338145], [5.962441, 0.843171, 17.017014], [3.968629, 2.62049, 17.964213], [3.968056, -0.037721, 18.890938], [5.963191, 1.727313, 19.756564], [3.966376, 3.520446, 20.663505], [3.999072, 6.279461, 0.919136], [5.995286, 8.04499, 1.775598], [5.995504, 5.395931, 2.719107], [3.998765, 7.163714, 3.654855], [3.998169, 4.497881, 4.35106], [3.975811, 1.749656, 15.077394], [5.983067, 3.53925, 13.791472], [3.984033, 5.343749, 13.10828], [3.985468, 2.650336, 12.153445], [5.980477, 4.47525, 11.209948], [1.990902, 1.773457, 10.344967], [3.987016, 3.540772, 9.483477], [5.984418, 5.365708, 8.537156], [5.986443, 2.669972, 7.595711], [3.989189, 4.467657, 6.897595], [5.992338, 6.306903, 5.622173], [7.963076, 7.970704, 16.330119], [7.963538, 5.302981, 17.047455], [5.955627, 7.080683, 17.947448], [5.961898, 4.429896, 18.905325], [7.960247, 6.195331, 19.757525], [5.962267, -0.944464, 20.65966], [5.995984, 1.812807, 0.919364], [7.992425, 3.579913, 1.774871], [7.993212, 0.931148, 2.717995], [5.994268, 2.699511, 3.653692], [5.995033, 0.034472, 4.350198], [6.014881, 6.132298, 15.078289], [7.977979, 8.009318, 13.786458], [5.981394, 0.878651, 13.092833], [5.982486, 7.111136, 12.156799], [7.97922, 0.010213, 11.203968], [3.986635, 6.239009, 10.346854], [5.981901, 8.006297, 9.485945], [7.981209, 0.900268, 8.534328], [7.982351, 7.135734, 7.599276], [5.98536, 0.001709, 6.895383], [7.988201, 1.843677, 5.619515], [1.966253, 3.508617, 16.338201], [1.978651, 0.842928, 17.016931], [7.961685, 2.60381, 17.964698], [7.96077, -0.041609, 18.899142], [1.971265, 1.726728, 19.75666], [7.95987, 3.519214, 20.663435], [7.992471, 6.279173, 0.919452], [2.00257, 8.044646, 1.772463], [2.003001, 5.396395, 2.718842], [7.990888, 7.163787, 3.654102], [7.992322, 4.49759, 4.350245], [7.969529, 1.696876, 15.0591], [1.985201, 3.539669, 13.791336], [7.976848, 5.339857, 13.08257], [7.978657, 2.647546, 12.148027], [1.990889, 4.475346, 11.209932], [5.982242, 1.773488, 10.344565], [7.980553, 3.541073, 9.48093], [1.991261, 5.366191, 8.536663], [1.991719, 2.669952, 7.595621], [7.982019, 4.470711, 6.896038], [1.99736, 6.306065, 5.622733]]}}, {"cell": "Σ5(210) tilt boundary with one Ga", "site": "in place of one Al, 0.0 Å from site 3, 11 neighbours at 2.74–2.94 Å and the next at 3.91", "energy_from_the_grain_eV": -0.188, "k_mesh": [6, 6, 3], "energy_eV": -50800.027686189605, "stress_GPa": [[1.1185, -0.0081, -0.0221], [-0.0081, 0.9944, 0.0204], [-0.0221, 0.0204, -0.2417]], "total_site_moment_bohr_magnetons": 0.0, "start_made_by": "relaxation in the learned potential PET-OMat", "start_angstrom": {"symbols": ["Al", "Al", "Al", "Al", "Al", "Al", "Al", "Al", "Al", "Al", "Al", "Al", "Al", "Al", "Al", "Al", "Al", "Al", "Al", "Al", "Al", "Al", "Al", "Ga", "Al", "Al", "Al", "Al", "Al", "Al", "Al", "Al", "Al", "Al", "Al", "Al", "Al", "Al", "Al", "Al", "Al", "Al", "Al", "Al", "Al", "Al", "Al", "Al", "Al", "Al", "Al", "Al", "Al", "Al", "Al", "Al", "Al", "Al", "Al", "Al", "Al", "Al", "Al", "Al", "Al", "Al", "Al", "Al", "Al", "Al", "Al", "Al", "Al", "Al", "Al", "Al", "Al", "Al", "Al", "Al", "Al", "Al", "Al", "Al", "Al", "Al", "Al", "Al"], "cell": [[7.9864, 0.0, 0.0], [0.0, 8.929067, 0.0], [1.963323, -0.967316, 20.647925]], "positions": [[3.967479, 7.96477, 16.337585], [3.963585, 5.299895, 17.028363], [1.972016, 7.058788, 17.966713], [1.972383, 4.407548, 18.909909], [3.968464, 6.173618, 19.765992], [9.957506, -0.956399, 20.670203], [2.002832, 1.807825, 0.926996], [3.999864, 3.573976, 1.780026], [3.997704, 0.924355, 2.722704], [1.99944, 2.688775, 3.665123], [2.000176, 0.019429, 4.354198], [1.976891, 6.182128, 15.065156], [3.982574, 8.028773, 13.79488], [1.984801, 0.887521, 13.072283], [1.988612, 7.12047, 12.152689], [3.98812, 0.015605, 11.203078], [7.980667, 6.250729, 10.34021], [1.992698, 8.017079, 9.476473], [3.990001, 0.913564, 8.531681], [3.991368, 7.14432, 7.585788], [1.994441, 0.007813, 6.895915], [3.99443, 1.829377, 5.622928], [5.965641, 3.537132, 16.330304], [5.9668, 0.849747, 16.921966], [3.968218, 2.598073, 17.960471], [3.966203, -0.0563, 18.907303], [5.964933, 1.706719, 19.751317], [3.968027, 3.50704, 20.670319], [4.000538, 6.270143, 0.926409], [5.994873, 8.040262, 1.779789], [5.994559, 5.388562, 2.727438], [3.996411, 7.153012, 3.662545], [3.994899, 4.483685, 4.355074], [3.938337, 1.737241, 15.033976], [5.979407, 3.55542, 13.78947], [3.985489, 5.356325, 13.092656], [3.985625, 2.659551, 12.145925], [5.982842, 4.483279, 11.205879], [1.991291, 1.786336, 10.334858], [3.989638, 3.55353, 9.47455], [5.98641, 5.377872, 8.533543], [5.988084, 2.679625, 7.584548], [3.991169, 4.47331, 6.896296], [5.990514, 6.2947, 5.623882], [7.966347, 7.966602, 16.336357], [7.969681, 5.300544, 17.027735], [5.96576, 7.052934, 17.971001], [5.965397, 4.402285, 18.909735], [7.961624, 6.173419, 19.765788], [5.96432, -0.954663, 20.664196], [5.997925, 1.807685, 0.927215], [7.993283, 3.575127, 1.784185], [7.990721, 0.92314, 2.72785], [5.992835, 2.688857, 3.66521], [5.989517, 0.019232, 4.354444], [5.970411, 6.192963, 15.070544], [7.975298, 8.027845, 13.793775], [5.978545, 0.889467, 13.094133], [5.98092, 7.123946, 12.153052], [7.977265, 0.015358, 11.202578], [3.987743, 6.250954, 10.340314], [5.985705, 8.016309, 9.475583], [7.983327, 0.913836, 8.531868], [7.984316, 7.143942, 7.585532], [5.987712, 0.00796, 6.896133], [7.988016, 1.829428, 5.623801], [1.972669, 3.506436, 16.331356], [1.973646, 0.837053, 17.028694], [7.962102, 2.598353, 17.960579], [7.964915, -0.056174, 18.907265], [1.971807, 1.715469, 19.76582], [7.960818, 3.50685, 20.670287], [7.993573, 6.27161, 0.929185], [2.004694, 8.040422, 1.779573], [2.001423, 5.388622, 2.72768], [7.989483, 7.154258, 3.665023], [7.987891, 4.484602, 4.355686], [8.001666, 1.7369, 15.031823], [1.985732, 3.565175, 13.785113], [7.973377, 5.356494, 13.091799], [7.976953, 2.659575, 12.144762], [1.990106, 4.481541, 11.203823], [5.983839, 1.785729, 10.338469], [7.982142, 3.553482, 9.474776], [1.993629, 5.378738, 8.5332], [1.995004, 2.679935, 7.58377], [7.984299, 4.473424, 6.896519], [1.998103, 6.294399, 5.623787]]}, "relaxed_by_dft_angstrom": {"symbols": ["Al", "Al", "Al", "Al", "Al", "Al", "Al", "Al", "Al", "Al", "Al", "Al", "Al", "Al", "Al", "Al", "Al", "Al", "Al", "Al", "Al", "Al", "Al", "Ga", "Al", "Al", "Al", "Al", "Al", "Al", "Al", "Al", "Al", "Al", "Al", "Al", "Al", "Al", "Al", "Al", "Al", "Al", "Al", "Al", "Al", "Al", "Al", "Al", "Al", "Al", "Al", "Al", "Al", "Al", "Al", "Al", "Al", "Al", "Al", "Al", "Al", "Al", "Al", "Al", "Al", "Al", "Al", "Al", "Al", "Al", "Al", "Al", "Al", "Al", "Al", "Al", "Al", "Al", "Al", "Al", "Al", "Al", "Al", "Al", "Al", "Al", "Al", "Al"], "cell": [[7.9864, 0.0, 0.0], [0.0, 8.929067, 0.0], [1.963323, -0.967316, 20.647925]], "positions": [[3.986807, 7.976378, 16.337366], [3.97122, 5.300492, 17.022488], [1.972099, 7.06443, 17.955221], [1.971462, 4.414389, 18.90547], [3.96515, 6.1793, 19.761744], [9.956887, -0.955456, 20.666773], [2.001934, 1.804652, 0.927036], [3.999126, 3.570536, 1.778475], [3.999294, 0.925459, 2.722651], [2.001158, 2.69489, 3.660788], [2.001954, 0.026764, 4.350957], [1.980271, 6.172834, 15.070086], [3.985302, 8.026398, 13.792962], [1.987152, 0.891056, 13.070528], [1.988506, 7.122309, 12.15727], [3.986372, 0.0165, 11.201781], [7.979701, 6.248124, 10.342502], [1.990521, 8.013587, 9.480316], [3.987674, 0.909117, 8.530424], [3.988907, 7.14194, 7.594997], [1.992057, 0.008314, 6.895169], [3.994723, 1.841543, 5.621183], [5.967194, 3.507071, 16.331057], [5.96776, 0.848127, 16.98584], [3.965065, 2.601305, 17.964786], [3.962394, -0.052255, 18.914276], [5.964267, 1.715217, 19.766393], [3.966141, 3.508228, 20.667555], [3.99934, 6.266638, 0.924923], [5.99622, 8.035745, 1.777508], [5.996004, 5.388133, 2.722202], [3.997866, 7.157766, 3.655069], [3.998495, 4.491573, 4.351134], [3.959123, 1.720821, 15.038496], [5.980424, 3.54848, 13.789069], [3.984924, 5.355756, 13.09216], [3.984524, 2.660777, 12.143638], [5.982174, 4.482144, 11.204497], [1.989886, 1.784646, 10.335349], [3.987017, 3.550423, 9.477493], [5.984171, 5.373818, 8.532192], [5.985249, 2.677726, 7.591432], [3.988466, 4.475819, 6.89476], [5.991087, 6.307062, 5.621486], [7.947242, 7.976349, 16.33694], [7.963561, 5.300386, 17.021958], [5.965617, 7.055768, 17.976404], [5.965065, 4.410575, 18.906799], [7.963382, 6.17923, 19.761796], [5.963392, -0.958043, 20.671871], [5.997266, 1.804668, 0.92732], [7.992336, 3.572629, 1.780192], [7.992543, 0.925299, 2.722425], [5.994948, 2.69494, 3.661333], [5.994992, 0.026783, 4.349931], [5.972345, 6.170249, 15.063682], [7.976005, 8.026132, 13.792617], [5.980262, 0.888078, 13.07644], [5.981836, 7.120988, 12.151533], [7.978089, 0.016683, 11.201507], [3.986195, 6.248266, 10.342523], [5.983687, 8.012963, 9.477715], [7.980617, 0.90909, 8.529834], [7.982131, 7.141682, 7.594819], [5.985433, 0.009237, 6.893767], [7.987806, 1.842581, 5.620912], [1.974097, 3.501936, 16.331598], [1.974125, 0.831892, 17.020642], [7.96611, 2.601434, 17.965131], [7.96715, -0.052389, 18.914422], [1.970956, 1.718419, 19.762166], [7.960971, 3.508232, 20.668128], [7.992874, 6.268252, 0.924399], [2.002058, 8.036007, 1.778227], [2.002575, 5.388174, 2.722535], [7.991274, 7.158372, 3.657264], [7.99181, 4.493494, 4.352554], [7.988774, 1.720803, 15.038598], [1.987225, 3.559866, 13.785014], [7.974844, 5.355422, 13.093348], [7.978832, 2.660899, 12.144465], [1.988843, 4.484545, 11.203321], [5.982942, 1.783306, 10.336335], [7.980297, 3.549951, 9.47804], [1.990992, 5.374264, 8.532897], [1.992537, 2.677065, 7.591184], [7.982407, 4.475508, 6.895479], [1.997992, 6.306725, 5.621861]]}}, {"cell": "Σ5(210) tilt boundary with one Ga", "site": "in place of one Al, 0.0 Å from site 2, 12 neighbours at 2.92–3.09 Å and the next at 3.99", "energy_from_the_grain_eV": -0.162, "k_mesh": [6, 6, 3], "energy_eV": -50800.00081514379, "stress_GPa": [[1.0687, -0.0074, -0.0279], [-0.0074, 0.9479, -0.0256], [-0.0279, -0.0256, -0.3142]], "total_site_moment_bohr_magnetons": 0.0, "start_made_by": "relaxation in the learned potential PET-OMat", "start_angstrom": {"symbols": ["Al", "Al", "Al", "Al", "Al", "Al", "Al", "Al", "Al", "Al", "Al", "Al", "Al", "Al", "Al", "Al", "Al", "Al", "Al", "Al", "Al", "Al", "Al", "Al", "Al", "Al", "Al", "Al", "Al", "Al", "Al", "Al", "Al", "Al", "Al", "Al", "Al", "Al", "Al", "Al", "Al", "Al", "Al", "Ga", "Al", "Al", "Al", "Al", "Al", "Al", "Al", "Al", "Al", "Al", "Al", "Al", "Al", "Al", "Al", "Al", "Al", "Al", "Al", "Al", "Al", "Al", "Al", "Al", "Al", "Al", "Al", "Al", "Al", "Al", "Al", "Al", "Al", "Al", "Al", "Al", "Al", "Al", "Al", "Al", "Al", "Al", "Al", "Al"], "cell": [[7.9864, 0.0, 0.0], [0.0, 8.929067, 0.0], [1.963323, -0.967316, 20.647925]], "positions": [[3.968534, 7.977186, 16.332356], [3.969205, 5.306181, 17.016881], [1.971103, 7.070725, 17.955451], [1.971837, 4.419845, 18.898626], [3.967675, 6.189282, 19.751275], [9.955365, -0.945062, 20.658657], [2.003337, 1.814628, 0.916756], [3.997305, 3.580251, 1.77063], [3.996737, 0.932211, 2.71878], [1.999316, 2.690246, 3.654573], [1.999019, 0.020705, 4.350128], [1.976846, 6.179335, 15.066323], [3.983027, 8.013373, 13.791719], [1.986759, 0.877999, 13.097311], [1.988779, 7.110801, 12.156878], [3.989304, 0.00678, 11.210406], [7.980633, 6.239485, 10.355478], [1.993087, 8.009659, 9.486709], [3.988127, 0.906277, 8.536964], [3.985659, 7.136327, 7.616055], [1.993802, -0.002422, 6.895358], [3.992043, 1.839473, 5.620837], [5.964733, 3.513114, 16.331959], [5.965847, 0.842145, 17.017519], [3.96787, 2.605229, 17.955996], [3.968506, -0.044493, 18.900807], [5.964306, 1.722692, 19.753083], [3.967298, 3.517274, 20.655741], [4.00046, 6.280278, 0.908704], [5.996245, 8.047721, 1.775841], [5.994416, 5.386862, 2.700434], [3.991991, 7.158939, 3.631648], [3.982583, 4.492271, 4.34688], [3.972338, 1.714497, 15.064941], [5.979739, 3.546805, 13.792734], [3.983764, 5.341873, 13.100566], [3.985706, 2.64484, 12.15485], [5.983613, 4.467304, 11.21436], [1.991792, 1.774471, 10.346752], [3.987854, 3.54163, 9.482126], [5.986758, 5.361617, 8.553618], [5.98834, 2.683098, 7.594436], [3.979676, 4.468652, 6.900083], [5.991809, 6.328048, 5.622955], [7.961403, 7.977478, 16.332104], [7.962615, 5.306582, 17.017449], [5.964596, 7.070625, 17.955448], [5.964953, 4.420052, 18.899275], [7.961102, 6.189007, 19.753102], [5.965789, -0.945259, 20.658679], [5.996569, 1.814825, 0.918706], [7.995039, 3.580702, 1.770718], [7.992194, 0.932299, 2.71882], [5.992822, 2.706343, 3.653934], [5.991797, 0.047888, 4.348518], [5.969533, 6.179724, 15.064766], [7.976891, 8.013539, 13.791993], [5.979706, 0.877173, 13.09956], [5.982026, 7.110881, 12.15531], [7.977842, 0.006783, 11.210294], [3.988819, 6.23986, 10.35475], [5.986291, 8.008702, 9.477386], [7.985233, 0.906873, 8.537417], [7.989637, 7.135857, 7.617234], [5.987716, 0.024755, 6.899302], [7.990597, 1.840038, 5.620624], [1.972013, 3.512415, 16.331261], [1.972797, 0.841947, 17.01834], [7.961092, 2.605219, 17.954723], [7.96184, -0.043669, 18.900718], [1.971555, 1.722763, 19.753361], [7.960554, 3.51495, 20.654743], [7.992986, 6.280337, 0.908371], [2.003164, 8.049142, 1.766555], [2.001327, 5.391204, 2.706597], [7.994721, 7.158814, 3.630719], [7.999683, 4.492667, 4.346855], [7.96707, 1.714268, 15.064702], [1.986883, 3.547836, 13.791115], [7.976057, 5.341827, 13.101602], [7.978571, 2.644951, 12.154908], [1.990694, 4.469785, 11.213511], [5.984814, 1.77467, 10.345868], [7.98512, 3.541873, 9.482627], [1.994064, 5.36487, 8.548455], [1.995035, 2.667677, 7.591595], [7.99633, 4.468487, 6.900037], [1.997818, 6.300367, 5.621192]]}, "relaxed_by_dft_angstrom": {"symbols": ["Al", "Al", "Al", "Al", "Al", "Al", "Al", "Al", "Al", "Al", "Al", "Al", "Al", "Al", "Al", "Al", "Al", "Al", "Al", "Al", "Al", "Al", "Al", "Al", "Al", "Al", "Al", "Al", "Al", "Al", "Al", "Al", "Al", "Al", "Al", "Al", "Al", "Al", "Al", "Al", "Al", "Al", "Al", "Ga", "Al", "Al", "Al", "Al", "Al", "Al", "Al", "Al", "Al", "Al", "Al", "Al", "Al", "Al", "Al", "Al", "Al", "Al", "Al", "Al", "Al", "Al", "Al", "Al", "Al", "Al", "Al", "Al", "Al", "Al", "Al", "Al", "Al", "Al", "Al", "Al", "Al", "Al", "Al", "Al", "Al", "Al", "Al", "Al"], "cell": [[7.9864, 0.0, 0.0], [0.0, 8.929067, 0.0], [1.963323, -0.967316, 20.647925]], "positions": [[3.968534, 7.977186, 16.332356], [3.969205, 5.306181, 17.016881], [1.971103, 7.070725, 17.955451], [1.971837, 4.419845, 18.898626], [3.967675, 6.189282, 19.751275], [9.955365, -0.945062, 20.658657], [2.003337, 1.814628, 0.916756], [3.997305, 3.580251, 1.77063], [3.996737, 0.932211, 2.71878], [1.999316, 2.690246, 3.654573], [1.999019, 0.020705, 4.350128], [1.976846, 6.179335, 15.066323], [3.983027, 8.013373, 13.791719], [1.986759, 0.877999, 13.097311], [1.988779, 7.110801, 12.156878], [3.989304, 0.00678, 11.210406], [7.980633, 6.239485, 10.355478], [1.993087, 8.009659, 9.486709], [3.988127, 0.906277, 8.536964], [3.985659, 7.136327, 7.616055], [1.993802, -0.002422, 6.895358], [3.992043, 1.839473, 5.620837], [5.964733, 3.513114, 16.331959], [5.965847, 0.842145, 17.017519], [3.96787, 2.605229, 17.955996], [3.968506, -0.044493, 18.900807], [5.964306, 1.722692, 19.753083], [3.967298, 3.517274, 20.655741], [4.00046, 6.280278, 0.908704], [5.996245, 8.047721, 1.775841], [5.994416, 5.386862, 2.700434], [3.991991, 7.158939, 3.631648], [3.982583, 4.492271, 4.34688], [3.972338, 1.714497, 15.064941], [5.979739, 3.546805, 13.792734], [3.983764, 5.341873, 13.100566], [3.985706, 2.64484, 12.15485], [5.983613, 4.467304, 11.21436], [1.991792, 1.774471, 10.346752], [3.987854, 3.54163, 9.482126], [5.986758, 5.361617, 8.553618], [5.98834, 2.683098, 7.594436], [3.979676, 4.468652, 6.900083], [5.991809, 6.328048, 5.622955], [7.961403, 7.977478, 16.332104], [7.962615, 5.306582, 17.017449], [5.964596, 7.070625, 17.955448], [5.964953, 4.420052, 18.899275], [7.961102, 6.189007, 19.753102], [5.965789, -0.945259, 20.658679], [5.996569, 1.814825, 0.918706], [7.995039, 3.580702, 1.770718], [7.992194, 0.932299, 2.71882], [5.992822, 2.706343, 3.653934], [5.991797, 0.047888, 4.348518], [5.969533, 6.179724, 15.064766], [7.976891, 8.013539, 13.791993], [5.979706, 0.877173, 13.09956], [5.982026, 7.110881, 12.15531], [7.977842, 0.006783, 11.210294], [3.988819, 6.23986, 10.35475], [5.986291, 8.008702, 9.477386], [7.985233, 0.906873, 8.537417], [7.989637, 7.135857, 7.617234], [5.987716, 0.024755, 6.899302], [7.990597, 1.840038, 5.620624], [1.972013, 3.512415, 16.331261], [1.972797, 0.841947, 17.01834], [7.961092, 2.605219, 17.954723], [7.96184, -0.043669, 18.900718], [1.971555, 1.722763, 19.753361], [7.960554, 3.51495, 20.654743], [7.992986, 6.280337, 0.908371], [2.003164, 8.049142, 1.766555], [2.001327, 5.391204, 2.706597], [7.994721, 7.158814, 3.630719], [7.999683, 4.492667, 4.346855], [7.96707, 1.714268, 15.064702], [1.986883, 3.547836, 13.791115], [7.976057, 5.341827, 13.101602], [7.978571, 2.644951, 12.154908], [1.990694, 4.469785, 11.213511], [5.984814, 1.77467, 10.345868], [7.98512, 3.541873, 9.482627], [1.994064, 5.36487, 8.548455], [1.995035, 2.667677, 7.591595], [7.99633, 4.468487, 6.900037], [1.997818, 6.300367, 5.621192]]}}, {"cell": "Σ5(210) tilt boundary with one Ga", "site": "interstitial, 9 neighbours at 2.50–2.87 Å and the next at 3.35", "energy_from_the_grain_eV": -0.112, "k_mesh": [6, 6, 3], "energy_eV": -51340.30449366118, "stress_GPa": [[0.4, 0.0019, -0.0124], [0.0019, 0.3088, -0.0611], [-0.0124, -0.0611, -1.2881]], "total_site_moment_bohr_magnetons": 0.0, "start_made_by": "relaxation in the learned potential PET-OMat", "start_angstrom": {"symbols": ["Al", "Al", "Al", "Al", "Al", "Al", "Al", "Al", "Al", "Al", "Al", "Al", "Al", "Al", "Al", "Al", "Al", "Al", "Al", "Al", "Al", "Al", "Al", "Al", "Al", "Al", "Al", "Al", "Al", "Al", "Al", "Al", "Al", "Al", "Al", "Al", "Al", "Al", "Al", "Al", "Al", "Al", "Al", "Al", "Al", "Al", "Al", "Al", "Al", "Al", "Al", "Al", "Al", "Al", "Al", "Al", "Al", "Al", "Al", "Al", "Al", "Al", "Al", "Al", "Al", "Al", "Al", "Al", "Al", "Al", "Al", "Al", "Al", "Al", "Al", "Al", "Al", "Al", "Al", "Al", "Al", "Al", "Al", "Al", "Al", "Al", "Al", "Al", "Ga"], "cell": [[7.9864, 0.0, 0.0], [0.0, 8.929067, 0.0], [1.963323, -0.967316, 20.647925]], "positions": [[3.963021, 7.981171, 16.338645], [3.966047, 5.305827, 17.003842], [1.968091, 7.070839, 17.946642], [1.969615, 4.414697, 18.8583], [3.970088, 6.188311, 19.725044], [9.955003, -0.944873, 20.639727], [1.981792, 1.823725, 0.880447], [3.997753, 3.591088, 1.727025], [3.994939, 0.968566, 2.5734], [1.976174, 2.693998, 3.630779], [2.169127, 0.05387, 4.316132], [1.981376, 6.186962, 15.073429], [3.982546, 8.016799, 13.812881], [1.986587, 0.882635, 13.124528], [1.99397, 7.117343, 12.182731], [3.986699, 0.014594, 11.26839], [7.981232, 6.219835, 10.464121], [2.00079, 8.026338, 9.513627], [3.99197, 0.962721, 8.678075], [3.992273, 7.093057, 7.633455], [2.169131, 0.048053, 6.934117], [3.995939, 1.850068, 5.622228], [5.964171, 3.516917, 16.333101], [5.965747, 0.841611, 16.998801], [3.966993, 2.603688, 17.939728], [3.965493, -0.043343, 18.885194], [5.963064, 1.720506, 19.719859], [3.972361, 3.512856, 20.626398], [3.998086, 6.286113, 0.889894], [5.990488, 8.052845, 1.740003], [5.982233, 5.372091, 2.679929], [3.995115, 7.098932, 3.609719], [3.993491, 4.428457, 4.336346], [3.971615, 1.720887, 15.074378], [5.978135, 3.555364, 13.804575], [3.982763, 5.350112, 13.118784], [3.986613, 2.648846, 12.188045], [5.973994, 4.474493, 11.242102], [1.975767, 1.791546, 10.389471], [3.990382, 3.564356, 9.525878], [5.976496, 5.358862, 8.578151], [6.013917, 2.686327, 7.618356], [3.99227, 4.420362, 6.91201], [5.89616, 6.203088, 5.624315], [7.964861, 7.982038, 16.328698], [7.96459, 5.306874, 16.9953], [5.965167, 7.065494, 17.927174], [5.964507, 4.423382, 18.884168], [7.955485, 6.187544, 19.723513], [5.962322, -0.950851, 20.599798], [6.014984, 1.82285, 0.878563], [7.991125, 3.585697, 1.753155], [7.988405, 0.924473, 2.727661], [6.012688, 2.692859, 3.627583], [5.81371, 0.054207, 4.316175], [5.963668, 6.191773, 15.069403], [7.976756, 8.025831, 13.798298], [5.979062, 0.882564, 13.126956], [5.976582, 7.118563, 12.182611], [7.980173, 0.016843, 11.23006], [3.988388, 6.257576, 10.375056], [5.978157, 8.025974, 9.51445], [7.984547, 0.912017, 8.536219], [7.983247, 7.095987, 7.848496], [5.817627, 0.046347, 6.934131], [7.986991, 2.027506, 5.62161], [1.971575, 3.508056, 16.321889], [1.97088, 0.842824, 17.006274], [7.959993, 2.604905, 17.938828], [7.961338, -0.043881, 18.881304], [1.969115, 1.727341, 19.726468], [7.952049, 3.512512, 20.626419], [7.99166, 6.251562, 0.810043], [2.004174, 8.053285, 1.740393], [2.009196, 5.371796, 2.681135], [7.988245, 7.104016, 3.407453], [7.985092, 4.543792, 4.342517], [7.96598, 1.724433, 15.069463], [1.987714, 3.555266, 13.797289], [7.975011, 5.343858, 13.153541], [7.977475, 2.6552, 12.180181], [1.99999, 4.474672, 11.238648], [6.001519, 1.791283, 10.389893], [7.983241, 3.557947, 9.503539], [2.005525, 5.360393, 8.576195], [1.971627, 2.686586, 7.619062], [7.98617, 4.537029, 6.907084], [2.092036, 6.202543, 5.619781], [7.985651, 8.247034, 5.630134]]}, "relaxed_by_dft_angstrom": {"symbols": ["Al", "Al", "Al", "Al", "Al", "Al", "Al", "Al", "Al", "Al", "Al", "Al", "Al", "Al", "Al", "Al", "Al", "Al", "Al", "Al", "Al", "Al", "Al", "Al", "Al", "Al", "Al", "Al", "Al", "Al", "Al", "Al", "Al", "Al", "Al", "Al", "Al", "Al", "Al", "Al", "Al", "Al", "Al", "Al", "Al", "Al", "Al", "Al", "Al", "Al", "Al", "Al", "Al", "Al", "Al", "Al", "Al", "Al", "Al", "Al", "Al", "Al", "Al", "Al", "Al", "Al", "Al", "Al", "Al", "Al", "Al", "Al", "Al", "Al", "Al", "Al", "Al", "Al", "Al", "Al", "Al", "Al", "Al", "Al", "Al", "Al", "Al", "Al", "Ga"], "cell": [[7.9864, 0.0, 0.0], [0.0, 8.929067, 0.0], [1.963323, -0.967316, 20.647925]], "positions": [[3.967873, 7.971057, 16.33681], [3.968041, 5.301409, 17.001635], [1.969521, 7.072497, 17.943487], [1.96997, 4.421115, 18.862501], [3.97286, 6.192751, 19.719345], [9.953902, -0.943556, 20.62897], [1.988414, 1.817911, 0.883875], [3.997909, 3.580441, 1.736945], [3.996775, 0.96023, 2.612525], [1.981463, 2.695626, 3.628419], [2.134206, 0.054073, 4.311631], [1.981363, 6.180019, 15.068058], [3.985156, 8.02124, 13.809565], [1.986148, 0.885433, 13.113247], [1.997797, 7.119947, 12.194155], [3.986365, 0.020122, 11.253269], [7.97885, 6.228332, 10.461191], [2.001375, 8.023113, 9.533341], [3.98856, 0.93936, 8.640931], [3.989046, 7.107319, 7.653694], [2.129755, 0.037425, 6.940372], [3.994432, 1.840062, 5.627789], [5.965651, 3.510182, 16.334062], [5.965639, 0.837336, 17.006922], [3.965931, 2.604431, 17.941204], [3.963995, -0.035262, 18.885101], [5.962389, 1.724184, 19.724649], [3.967262, 3.512023, 20.628518], [3.998381, 6.27694, 0.889964], [5.981556, 8.051619, 1.725942], [5.981214, 5.374696, 2.681088], [3.995487, 7.125583, 3.601917], [3.996767, 4.448922, 4.338872], [3.97574, 1.707621, 15.064983], [5.975056, 3.551457, 13.803329], [3.985213, 5.351301, 13.114521], [3.98717, 2.652545, 12.18169], [5.976873, 4.475726, 11.24079], [1.978766, 1.791305, 10.383529], [3.98808, 3.552918, 9.518703], [5.971367, 5.358585, 8.574735], [6.004902, 2.679431, 7.626009], [3.989331, 4.432504, 6.908677], [5.909384, 6.247042, 5.624787], [7.962601, 7.974313, 16.329288], [7.963285, 5.303426, 16.999177], [5.964573, 7.068797, 17.935285], [5.963201, 4.424664, 18.88614], [7.951008, 6.191718, 19.717737], [5.962351, -0.945044, 20.619176], [6.006532, 1.818132, 0.883785], [7.98977, 3.582588, 1.753779], [7.990518, 0.925033, 2.695367], [6.01069, 2.695875, 3.629594], [5.858599, 0.054603, 4.310236], [5.969297, 6.183905, 15.06697], [7.978673, 8.020355, 13.796743], [5.983307, 0.885636, 13.114081], [5.97404, 7.117892, 12.1947], [7.978719, 0.027121, 11.236884], [3.987776, 6.251149, 10.37712], [5.973868, 8.023083, 9.534015], [7.981117, 0.909709, 8.557285], [7.980159, 7.098645, 7.866469], [5.851432, 0.035223, 6.941139], [7.986833, 2.010446, 5.619471], [1.971833, 3.50108, 16.320695], [1.973448, 0.839355, 17.003264], [7.96114, 2.604103, 17.939813], [7.962008, -0.036479, 18.882519], [1.968893, 1.731558, 19.725214], [7.955513, 3.511799, 20.627734], [7.990215, 6.255162, 0.812056], [2.012536, 8.051947, 1.725917], [2.013044, 5.374109, 2.680286], [7.990616, 7.111105, 3.386529], [7.989488, 4.544354, 4.341198], [7.96883, 1.712642, 15.06418], [1.994555, 3.551106, 13.79584], [7.976565, 5.344471, 13.14138], [7.978004, 2.660298, 12.184897], [1.995648, 4.478225, 11.238845], [5.995725, 1.79022, 10.381055], [7.980156, 3.558274, 9.506034], [2.004502, 5.360073, 8.573727], [1.973982, 2.679925, 7.629568], [7.982842, 4.531977, 6.912606], [2.077417, 6.245448, 5.623274], [7.986571, 8.223503, 5.626392]]}}, {"cell": "clean Σ9(221) tilt boundary", "dft_version": "0.2.0", "k_mesh": [6, 6, 2], "energy_eV": -51873.95274300951, "stress_GPa": [[0.6653, -0.0, -0.0], [-0.0, 0.4298, -0.0756], [-0.0, -0.0756, -0.1205]], "total_site_moment_bohr_magnetons": 0.0, "start_made_by": "relaxation in the learned potential PET-OMat", "start_angstrom": {"symbols": ["Al", "Al", "Al", "Al", "Al", "Al", "Al", "Al", "Al", "Al", "Al", "Al", "Al", "Al", "Al", "Al", "Al", "Al", "Al", "Al", "Al", "Al", "Al", "Al", "Al", "Al", "Al", "Al", "Al", "Al", "Al", "Al", "Al", "Al", "Al", "Al", "Al", "Al", "Al", "Al", "Al", "Al", "Al", "Al", "Al", "Al", "Al", "Al", "Al", "Al", "Al", "Al", "Al", "Al", "Al", "Al", "Al", "Al", "Al", "Al", "Al", "Al", "Al", "Al", "Al", "Al", "Al", "Al", "Al", "Al", "Al", "Al", "Al", "Al", "Al", "Al", "Al", "Al", "Al", "Al", "Al", "Al", "Al", "Al", "Al", "Al", "Al", "Al", "Al", "Al", "Al", "Al", "Al", "Al", "Al", "Al"], "cell": [[8.470856, 0.0, 0.0], [0.0, 8.470856, 0.0], [-0.0, -1.976533, 22.169873]], "positions": [[0.696981, 6.234235, 17.330133], [2.10879, 0.186205, 16.924385], [0.696981, 1.96728, 18.621892], [2.10879, 4.391044, 18.980704], [0.696981, -1.683618, 19.920353], [2.10879, 0.587889, 20.543976], [0.696981, 2.988031, 21.191383], [2.10879, 5.304702, 21.759375], [0.696981, 1.185464, 0.437215], [2.10879, 3.502134, 1.005208], [0.696981, 5.902277, 1.652615], [2.10879, 8.173784, 2.276238], [0.696981, 2.099122, 3.215887], [2.10879, 4.522885, 3.574698], [0.696981, 6.30396, 5.272205], [2.10879, 0.255931, 4.866457], [0.696981, 2.575184, 16.034259], [2.10879, 4.859469, 15.412936], [0.696981, -1.197228, 14.764753], [2.10879, 1.113983, 14.130154], [0.696981, 3.473735, 13.374828], [2.10879, 5.840253, 12.779496], [0.696981, -0.286709, 12.099228], [2.10879, 2.048191, 11.437266], [0.696981, 4.441974, 10.759324], [2.10879, 6.776875, 10.097363], [0.696981, 0.649913, 9.417095], [2.10879, 3.016431, 8.821762], [0.696981, 5.376183, 8.066436], [2.10879, 7.687393, 7.431838], [0.696981, 1.630697, 6.783655], [2.10879, 3.914982, 6.162332], [3.5206, 6.234235, 17.330133], [4.932409, 0.186205, 16.924385], [3.5206, 1.96728, 18.621892], [4.932409, 4.391044, 18.980704], [3.5206, -1.683618, 19.920353], [4.932409, 0.587889, 20.543976], [3.5206, 2.988031, 21.191383], [4.932409, 5.304702, 21.759375], [3.5206, 1.185464, 0.437215], [4.932409, 3.502134, 1.005208], [3.5206, 5.902277, 1.652615], [4.932409, 8.173784, 2.276238], [3.5206, 2.099122, 3.215887], [4.932409, 4.522885, 3.574698], [3.5206, 6.30396, 5.272205], [4.932409, 0.255931, 4.866457], [3.5206, 2.575184, 16.034259], [4.932409, 4.859469, 15.412936], [3.5206, -1.197228, 14.764753], [4.932409, 1.113983, 14.130154], [3.5206, 3.473735, 13.374828], [4.932409, 5.840253, 12.779496], [3.5206, -0.286709, 12.099228], [4.932409, 2.048191, 11.437266], [3.5206, 4.441974, 10.759324], [4.932409, 6.776875, 10.097363], [3.5206, 0.649913, 9.417095], [4.932409, 3.016431, 8.821762], [3.5206, 5.376183, 8.066436], [4.932409, 7.687393, 7.431838], [3.5206, 1.630697, 6.783655], [4.932409, 3.914982, 6.162332], [6.344218, 6.234235, 17.330133], [7.756028, 0.186205, 16.924385], [6.344218, 1.96728, 18.621892], [7.756028, 4.391044, 18.980704], [6.344218, -1.683618, 19.920353], [7.756028, 0.587889, 20.543976], [6.344218, 2.988031, 21.191383], [7.756028, 5.304702, 21.759375], [6.344218, 1.185464, 0.437215], [7.756028, 3.502134, 1.005208], [6.344218, 5.902277, 1.652615], [7.756028, 8.173784, 2.276238], [6.344218, 2.099122, 3.215887], [7.756028, 4.522885, 3.574698], [6.344218, 6.30396, 5.272205], [7.756028, 0.255931, 4.866457], [6.344218, 2.575184, 16.034259], [7.756028, 4.859469, 15.412936], [6.344218, -1.197228, 14.764753], [7.756028, 1.113983, 14.130154], [6.344218, 3.473735, 13.374828], [7.756028, 5.840253, 12.779496], [6.344218, -0.286709, 12.099228], [7.756028, 2.048191, 11.437266], [6.344218, 4.441974, 10.759324], [7.756028, 6.776875, 10.097363], [6.344218, 0.649913, 9.417095], [7.756028, 3.016431, 8.821762], [6.344218, 5.376183, 8.066436], [7.756028, 7.687393, 7.431838], [6.344218, 1.630697, 6.783655], [7.756028, 3.914982, 6.162332]]}, "relaxed_by_dft_angstrom": {"symbols": ["Al", "Al", "Al", "Al", "Al", "Al", "Al", "Al", "Al", "Al", "Al", "Al", "Al", "Al", "Al", "Al", "Al", "Al", "Al", "Al", "Al", "Al", "Al", "Al", "Al", "Al", "Al", "Al", "Al", "Al", "Al", "Al", "Al", "Al", "Al", "Al", "Al", "Al", "Al", "Al", "Al", "Al", "Al", "Al", "Al", "Al", "Al", "Al", "Al", "Al", "Al", "Al", "Al", "Al", "Al", "Al", "Al", "Al", "Al", "Al", "Al", "Al", "Al", "Al", "Al", "Al", "Al", "Al", "Al", "Al", "Al", "Al", "Al", "Al", "Al", "Al", "Al", "Al", "Al", "Al", "Al", "Al", "Al", "Al", "Al", "Al", "Al", "Al", "Al", "Al", "Al", "Al", "Al", "Al", "Al", "Al"], "cell": [[8.470856, 0.0, 0.0], [0.0, 8.470856, 0.0], [0.0, -1.976533, 22.169873]], "positions": [[0.696981, 6.229001, 17.336479], [2.10879, 0.177222, 16.872557], [0.696981, 1.940327, 18.605692], [2.10879, 4.371226, 19.00581], [0.696981, -1.684727, 19.921226], [2.10879, 0.599334, 20.554629], [0.696981, 2.985345, 21.175423], [2.10879, 5.308832, 21.767718], [0.696981, 1.181334, 0.428872], [2.10879, 3.50482, 1.021167], [0.696981, 5.890831, 1.641961], [2.10879, 8.174893, 2.275364], [0.696981, 2.118939, 3.190781], [2.10879, 4.549839, 3.590899], [0.696981, 6.312944, 5.324033], [2.10879, 0.261165, 4.860111], [0.696981, 2.576846, 16.02574], [2.10879, 4.871409, 15.406802], [0.696981, -1.206397, 14.759712], [2.10879, 1.113511, 14.11714], [0.696981, 3.477314, 13.383515], [2.10879, 5.834682, 12.773413], [0.696981, -0.284554, 12.097152], [2.10879, 2.055143, 11.438552], [0.696981, 4.435023, 10.758039], [2.10879, 6.774719, 10.099438], [0.696981, 0.655483, 9.423177], [2.10879, 3.012851, 8.813076], [0.696981, 5.376655, 8.079451], [2.10879, 7.696562, 7.436878], [0.696981, 1.618757, 6.789789], [2.10879, 3.913319, 6.170851], [3.5206, 6.229001, 17.336479], [4.932409, 0.177222, 16.872557], [3.5206, 1.940327, 18.605692], [4.932409, 4.371226, 19.00581], [3.5206, -1.684727, 19.921226], [4.932409, 0.599334, 20.554629], [3.5206, 2.985345, 21.175423], [4.932409, 5.308832, 21.767718], [3.5206, 1.181334, 0.428872], [4.932409, 3.50482, 1.021167], [3.5206, 5.890831, 1.641961], [4.932409, 8.174893, 2.275364], [3.5206, 2.118939, 3.190781], [4.932409, 4.549839, 3.590899], [3.5206, 6.312944, 5.324033], [4.932409, 0.261165, 4.860111], [3.5206, 2.576846, 16.02574], [4.932409, 4.871409, 15.406802], [3.5206, -1.206397, 14.759712], [4.932409, 1.113511, 14.11714], [3.5206, 3.477314, 13.383515], [4.932409, 5.834682, 12.773413], [3.5206, -0.284554, 12.097152], [4.932409, 2.055143, 11.438552], [3.5206, 4.435023, 10.758039], [4.932409, 6.774719, 10.099438], [3.5206, 0.655483, 9.423177], [4.932409, 3.012851, 8.813076], [3.5206, 5.376655, 8.079451], [4.932409, 7.696562, 7.436878], [3.5206, 1.618757, 6.789789], [4.932409, 3.913319, 6.170851], [6.344218, 6.229001, 17.336479], [7.756028, 0.177222, 16.872557], [6.344218, 1.940327, 18.605692], [7.756028, 4.371226, 19.00581], [6.344218, -1.684727, 19.921226], [7.756028, 0.599334, 20.554629], [6.344218, 2.985345, 21.175423], [7.756028, 5.308832, 21.767718], [6.344218, 1.181334, 0.428872], [7.756028, 3.50482, 1.021167], [6.344218, 5.890831, 1.641961], [7.756028, 8.174893, 2.275364], [6.344218, 2.118939, 3.190781], [7.756028, 4.549839, 3.590899], [6.344218, 6.312944, 5.324033], [7.756028, 0.261165, 4.860111], [6.344218, 2.576846, 16.02574], [7.756028, 4.871409, 15.406802], [6.344218, -1.206397, 14.759712], [7.756028, 1.113511, 14.11714], [6.344218, 3.477314, 13.383515], [7.756028, 5.834682, 12.773413], [6.344218, -0.284554, 12.097152], [7.756028, 2.055143, 11.438552], [6.344218, 4.435023, 10.758039], [7.756028, 6.774719, 10.099438], [6.344218, 0.655483, 9.423177], [7.756028, 3.012851, 8.813076], [6.344218, 5.376655, 8.079451], [7.756028, 7.696562, 7.436878], [6.344218, 1.618757, 6.789789], [7.756028, 3.913319, 6.170851]]}}, {"cell": "Σ9(221) tilt boundary with one Ga", "site": "in place of one Al, 0.0 Å from site 2, with like sites only 2.82 Å apart, 10 neighbours at 2.62–3.02 Å and the next at 3.83", "energy_from_the_grain_eV": -0.238, "k_mesh": [6, 6, 2], "energy_eV": -55123.835762175695, "stress_GPa": [[0.6391, -0.0, -0.0], [-0.0, 0.373, -0.0384], [-0.0, -0.0384, -0.0637]], "total_site_moment_bohr_magnetons": 0.0, "start_made_by": "relaxation in the learned potential PET-OMat", "start_angstrom": {"symbols": ["Al", "Al", "Al", "Al", "Al", "Al", "Al", "Al", "Al", "Al", "Al", "Al", "Al", "Al", "Al", "Al", "Al", "Al", "Al", "Al", "Al", "Al", "Al", "Al", "Al", "Al", "Al", "Al", "Al", "Al", "Al", "Al", "Al", "Al", "Al", "Al", "Al", "Al", "Al", "Al", "Al", "Al", "Al", "Al", "Al", "Al", "Al", "Al", "Al", "Al", "Al", "Al", "Al", "Al", "Al", "Al", "Al", "Al", "Al", "Al", "Al", "Al", "Al", "Al", "Al", "Al", "Al", "Al", "Al", "Al", "Al", "Al", "Al", "Al", "Al", "Ga", "Al", "Al", "Al", "Al", "Al", "Al", "Al", "Al", "Al", "Al", "Al", "Al", "Al", "Al", "Al", "Al", "Al", "Al", "Al", "Al"], "cell": [[8.470856, 0.0, 0.0], [0.0, 8.470856, 0.0], [0.0, -1.976533, 22.169873]], "positions": [[0.699262, 6.228253, 17.34185], [2.110825, 0.177605, 16.877694], [0.697797, 1.942957, 18.606955], [2.108584, 4.378687, 19.019818], [0.69737, -1.666361, 19.924391], [2.110426, 0.61371, 20.562225], [0.698334, 2.987898, 21.175813], [2.105717, 5.323988, 21.77017], [0.695794, 1.192119, 0.442499], [2.111979, 3.513452, 1.034476], [0.702259, 5.898763, 1.625491], [2.11677, 8.197746, 2.277679], [0.701824, 2.165959, 3.232557], [2.110254, 4.592817, 3.596869], [0.699246, 6.312428, 5.365997], [2.106178, 0.256495, 4.860344], [0.69833, 2.574393, 16.026231], [2.1099, 4.870499, 15.409723], [0.697943, -1.20788, 14.764533], [2.109817, 1.111577, 14.118525], [0.697876, 3.476235, 13.386239], [2.109585, 5.833035, 12.776609], [0.697643, -0.287176, 12.099773], [2.109605, 2.053273, 11.44081], [0.697926, 4.431626, 10.761082], [2.110009, 6.770788, 10.10244], [0.697739, 0.65405, 9.427635], [2.108923, 3.008868, 8.811998], [0.697771, 5.370055, 8.083138], [2.110187, 7.696901, 7.446793], [0.69403, 1.609994, 6.786984], [2.110476, 3.900403, 6.166686], [3.521544, 6.226629, 17.343357], [4.932262, 0.177605, 16.877694], [3.521544, 1.948073, 18.609735], [4.934503, 4.378687, 19.019818], [3.521544, -1.671154, 19.926691], [4.932662, 0.61371, 20.562225], [3.521544, 2.998751, 21.181249], [4.937371, 5.323988, 21.77017], [3.521544, 1.197728, 0.43117], [4.931108, 3.513452, 1.034476], [3.521544, 5.910745, 1.636597], [4.926317, 8.197746, 2.277679], [3.521544, 2.14949, 3.222321], [4.932834, 4.592817, 3.596869], [3.521544, 6.316007, 5.352714], [4.93691, 0.256495, 4.860344], [3.521544, 2.574745, 16.027274], [4.933187, 4.870499, 15.409723], [3.521544, -1.208493, 14.764214], [4.933271, 1.111577, 14.118525], [3.521544, 3.47558, 13.386111], [4.933502, 5.833035, 12.776609], [3.521544, -0.286877, 12.100126], [4.933482, 2.053273, 11.44081], [3.521544, 4.431424, 10.760957], [4.933079, 6.770788, 10.10244], [3.521544, 0.654497, 9.428097], [4.934165, 3.008868, 8.811998], [3.521544, 5.36968, 8.082043], [4.9329, 7.696901, 7.446793], [3.521544, 1.610899, 6.790308], [4.932611, 3.900403, 6.166686], [6.343825, 6.228253, 17.34185], [7.756972, 0.17659, 16.876911], [6.34529, 1.942957, 18.606955], [7.756972, 4.374269, 19.001683], [6.345717, -1.666361, 19.924391], [7.756972, 0.612065, 20.56597], [6.344754, 2.987898, 21.175813], [7.756972, 5.309764, 21.74889], [6.347293, 1.192119, 0.442499], [7.756972, 3.50736, 1.04082], [6.340828, 5.898763, 1.625491], [7.756972, 8.158284, 2.278203], [6.341264, 2.165959, 3.232557], [7.756972, 4.597427, 3.597109], [6.343842, 6.312428, 5.365997], [7.756972, 0.250666, 4.832057], [6.344758, 2.574393, 16.026231], [7.756972, 4.870266, 15.411546], [6.345144, -1.20788, 14.764533], [7.756972, 1.111773, 14.118448], [6.345211, 3.476235, 13.386239], [7.756972, 5.833165, 12.777306], [6.345445, -0.287176, 12.099773], [7.756972, 2.053126, 11.441851], [6.345162, 4.431626, 10.761082], [7.756972, 6.771485, 10.101015], [6.345348, 0.65405, 9.427635], [7.756972, 3.009527, 8.813448], [6.345317, 5.370055, 8.083138], [7.756972, 7.699837, 7.44205], [6.349057, 1.609994, 6.786984], [7.756972, 3.902378, 6.166775]]}, "relaxed_by_dft_angstrom": {"symbols": ["Al", "Al", "Al", "Al", "Al", "Al", "Al", "Al", "Al", "Al", "Al", "Al", "Al", "Al", "Al", "Al", "Al", "Al", "Al", "Al", "Al", "Al", "Al", "Al", "Al", "Al", "Al", "Al", "Al", "Al", "Al", "Al", "Al", "Al", "Al", "Al", "Al", "Al", "Al", "Al", "Al", "Al", "Al", "Al", "Al", "Al", "Al", "Al", "Al", "Al", "Al", "Al", "Al", "Al", "Al", "Al", "Al", "Al", "Al", "Al", "Al", "Al", "Al", "Al", "Al", "Al", "Al", "Al", "Al", "Al", "Al", "Al", "Al", "Al", "Al", "Ga", "Al", "Al", "Al", "Al", "Al", "Al", "Al", "Al", "Al", "Al", "Al", "Al", "Al", "Al", "Al", "Al", "Al", "Al", "Al", "Al"], "cell": [[8.470856, 0.0, 0.0], [0.0, 8.470856, 0.0], [0.0, -1.976533, 22.169873]], "positions": [[0.698515, 6.225717, 17.342522], [2.10999, 0.176258, 16.876864], [0.699016, 1.941527, 18.611088], [2.110273, 4.377384, 19.019771], [0.697764, -1.666061, 19.926181], [2.109739, 0.613376, 20.570799], [0.698291, 2.993347, 21.182128], [2.108005, 5.326344, 21.773542], [0.698884, 1.200453, 0.442285], [2.110025, 3.519133, 1.037314], [0.69919, 5.900774, 1.636535], [2.111932, 8.198235, 2.282916], [0.70211, 2.164255, 3.239685], [2.110319, 4.589978, 3.594895], [0.701371, 6.309226, 5.353908], [2.113441, 0.251152, 4.864514], [0.697589, 2.576878, 16.029612], [2.10988, 4.870965, 15.408647], [0.69791, -1.206706, 14.765768], [2.109413, 1.111771, 14.12248], [0.69796, 3.473554, 13.384645], [2.109818, 5.833307, 12.776216], [0.697725, -0.287032, 12.100262], [2.109787, 2.052058, 11.440139], [0.697658, 4.432794, 10.76031], [2.109662, 6.772541, 10.101732], [0.697097, 0.654533, 9.424237], [2.107039, 3.008008, 8.811154], [0.696848, 5.371617, 8.080816], [2.109673, 7.695518, 7.446677], [0.689778, 1.608261, 6.775189], [2.108729, 3.899815, 6.164919], [3.521544, 6.226164, 17.344073], [4.933097, 0.176258, 16.876864], [3.521544, 1.942345, 18.612516], [4.932814, 4.377384, 19.019771], [3.521544, -1.667758, 19.927929], [4.933349, 0.613376, 20.570799], [3.521544, 2.999253, 21.186336], [4.935082, 5.326344, 21.773542], [3.521544, 1.198633, 0.443024], [4.933063, 3.519133, 1.037314], [3.521544, 5.914164, 1.641022], [4.931156, 8.198235, 2.282916], [3.521544, 2.146017, 3.212802], [4.932769, 4.589978, 3.594895], [3.521544, 6.305603, 5.355841], [4.929646, 0.251152, 4.864514], [3.521544, 2.577241, 16.030052], [4.933207, 4.870965, 15.408647], [3.521544, -1.206768, 14.765459], [4.933674, 1.111771, 14.12248], [3.521544, 3.473439, 13.385322], [4.93327, 5.833307, 12.776216], [3.521544, -0.286893, 12.101944], [4.933301, 2.052058, 11.440139], [3.521544, 4.431568, 10.759626], [4.933426, 6.772541, 10.101732], [3.521544, 0.654402, 9.427081], [4.936049, 3.008008, 8.811154], [3.521544, 5.368114, 8.083187], [4.933414, 7.695518, 7.446677], [3.521544, 1.613743, 6.790259], [4.934358, 3.899815, 6.164919], [6.344573, 6.225717, 17.342522], [7.756972, 0.175554, 16.87965], [6.344072, 1.941527, 18.611088], [7.756972, 4.37306, 19.005778], [6.345324, -1.666061, 19.926181], [7.756972, 0.610792, 20.569347], [6.344797, 2.993347, 21.182128], [7.756972, 5.314293, 21.747345], [6.344204, 1.200453, 0.442285], [7.756972, 3.516994, 1.037093], [6.343898, 5.900774, 1.636535], [7.756972, 8.16698, 2.242152], [6.340978, 2.164255, 3.239685], [7.756972, 4.586736, 3.599914], [6.341717, 6.309226, 5.353908], [7.756972, 0.233126, 4.803604], [6.345499, 2.576878, 16.029612], [7.756972, 4.871129, 15.407321], [6.345178, -1.206706, 14.765768], [7.756972, 1.111033, 14.122578], [6.345127, 3.473554, 13.384645], [7.756972, 5.833654, 12.774865], [6.345362, -0.287032, 12.100262], [7.756972, 2.051698, 11.441484], [6.34543, 4.432794, 10.76031], [7.756972, 6.773699, 10.09645], [6.345991, 0.654533, 9.424237], [7.756972, 3.009018, 8.813801], [6.34624, 5.371617, 8.080816], [7.756972, 7.701725, 7.432199], [6.353309, 1.608261, 6.775189], [7.756972, 3.905298, 6.169554]]}}, {"cell": "Σ9(221) tilt boundary with one Ga", "site": "in place of one Al, 0.0 Å from site 1, with like sites only 2.82 Å apart, 10 neighbours at 2.61–2.90 Å and the next at 3.87", "energy_from_the_grain_eV": -0.234, "k_mesh": [6, 6, 2], "energy_eV": -55123.83219219008, "stress_GPa": [[0.6647, -0.0, -0.0], [-0.0, 0.3901, -0.0269], [-0.0, -0.0269, -0.0834]], "total_site_moment_bohr_magnetons": 0.0, "start_made_by": "relaxation in the learned potential PET-OMat", "start_angstrom": {"symbols": ["Al", "Al", "Al", "Al", "Al", "Al", "Al", "Al", "Al", "Al", "Al", "Al", "Al", "Al", "Al", "Al", "Al", "Al", "Al", "Al", "Al", "Al", "Al", "Al", "Al", "Al", "Al", "Al", "Al", "Al", "Al", "Al", "Ga", "Al", "Al", "Al", "Al", "Al", "Al", "Al", "Al", "Al", "Al", "Al", "Al", "Al", "Al", "Al", "Al", "Al", "Al", "Al", "Al", "Al", "Al", "Al", "Al", "Al", "Al", "Al", "Al", "Al", "Al", "Al", "Al", "Al", "Al", "Al", "Al", "Al", "Al", "Al", "Al", "Al", "Al", "Al", "Al", "Al", "Al", "Al", "Al", "Al", "Al", "Al", "Al", "Al", "Al", "Al", "Al", "Al", "Al", "Al", "Al", "Al", "Al", "Al"], "cell": [[8.470856, 0.0, 0.0], [0.0, 8.470856, 0.0], [0.0, -1.976533, 22.169873]], "positions": [[0.686976, 6.240228, 17.346721], [2.106042, 0.207606, 16.848489], [0.697337, 1.928381, 18.611754], [2.104478, 4.354792, 19.02711], [0.69967, -1.703082, 19.932599], [2.112035, 0.581929, 20.556863], [0.696965, 2.968292, 21.182624], [2.111716, 5.293329, 21.776041], [0.698477, 1.166093, 0.43283], [2.10903, 3.490595, 1.025771], [0.697968, 5.878825, 1.647743], [2.108977, 8.162552, 2.28635], [0.69745, 2.1121, 3.19198], [2.109612, 4.540742, 3.596685], [0.697879, 6.317449, 5.321765], [2.109644, 0.265499, 4.866788], [0.696679, 2.604776, 16.035092], [2.111002, 4.895564, 15.414954], [0.702197, -1.192478, 14.768469], [2.109, 1.137014, 14.118009], [0.697425, 3.49361, 13.387243], [2.110044, 5.850537, 12.777369], [0.698026, -0.269147, 12.105142], [2.109403, 2.070177, 11.441366], [0.697192, 4.449498, 10.762514], [2.108971, 6.788282, 10.103758], [0.697748, 0.667353, 9.427889], [2.109504, 3.024236, 8.817885], [0.697604, 5.387703, 8.083337], [2.109678, 7.704227, 7.440221], [0.697861, 1.627444, 6.795043], [2.109631, 3.922762, 6.177847], [3.521544, 6.250791, 17.360389], [4.937046, 0.207606, 16.848489], [3.521544, 1.933219, 18.606615], [4.938609, 4.354792, 19.02711], [3.521544, -1.70274, 19.925236], [4.931052, 0.581929, 20.556863], [3.521544, 2.966137, 21.184794], [4.931372, 5.293329, 21.776041], [3.521544, 1.166585, 0.436343], [4.934057, 3.490595, 1.025771], [3.521544, 5.879156, 1.648959], [4.934111, 8.162552, 2.28635], [3.521544, 2.112032, 3.191485], [4.933476, 4.540742, 3.596685], [3.521544, 6.317027, 5.321386], [4.933443, 0.265499, 4.866788], [3.521544, 2.605127, 16.027538], [4.932086, 4.895564, 15.414954], [3.521544, -1.184871, 14.756278], [4.934088, 1.137014, 14.118009], [3.521544, 3.496946, 13.386374], [4.933043, 5.850537, 12.777369], [3.521544, -0.267098, 12.098192], [4.933684, 2.070177, 11.441366], [3.521544, 4.448825, 10.761128], [4.934116, 6.788282, 10.103758], [3.521544, 0.667221, 9.426027], [4.933583, 3.024236, 8.817885], [3.521544, 5.387815, 8.083615], [4.933409, 7.704227, 7.440221], [3.521544, 1.62764, 6.794204], [4.933457, 3.922762, 6.177847], [6.356111, 6.240228, 17.346721], [7.756972, 0.187553, 16.867375], [6.34575, 1.928381, 18.611754], [7.756972, 4.359544, 19.003954], [6.343418, -1.703082, 19.932599], [7.756972, 0.583517, 20.55944], [6.346122, 2.968292, 21.182624], [7.756972, 5.292521, 21.772869], [6.34461, 1.166093, 0.43283], [7.756972, 3.489937, 1.026949], [6.345119, 5.878825, 1.647743], [7.756972, 8.162829, 2.283654], [6.345637, 2.1121, 3.19198], [7.756972, 4.541767, 3.597166], [6.345208, 6.317449, 5.321765], [7.756972, 0.265382, 4.866735], [6.346408, 2.604776, 16.035092], [7.756972, 4.890602, 15.409425], [6.34089, -1.192478, 14.768469], [7.756972, 1.129311, 14.125435], [6.345662, 3.49361, 13.387243], [7.756972, 5.852827, 12.780353], [6.345062, -0.269147, 12.105142], [7.756972, 2.069034, 11.443762], [6.345896, 4.449498, 10.762514], [7.756972, 6.788787, 10.105025], [6.34534, 0.667353, 9.427889], [7.756972, 3.024021, 8.818733], [6.345483, 5.387703, 8.083337], [7.756972, 7.704521, 7.440642], [6.345227, 1.627444, 6.795043], [7.756972, 3.92227, 6.178534]]}, "relaxed_by_dft_angstrom": {"symbols": ["Al", "Al", "Al", "Al", "Al", "Al", "Al", "Al", "Al", "Al", "Al", "Al", "Al", "Al", "Al", "Al", "Al", "Al", "Al", "Al", "Al", "Al", "Al", "Al", "Al", "Al", "Al", "Al", "Al", "Al", "Al", "Al", "Ga", "Al", "Al", "Al", "Al", "Al", "Al", "Al", "Al", "Al", "Al", "Al", "Al", "Al", "Al", "Al", "Al", "Al", "Al", "Al", "Al", "Al", "Al", "Al", "Al", "Al", "Al", "Al", "Al", "Al", "Al", "Al", "Al", "Al", "Al", "Al", "Al", "Al", "Al", "Al", "Al", "Al", "Al", "Al", "Al", "Al", "Al", "Al", "Al", "Al", "Al", "Al", "Al", "Al", "Al", "Al", "Al", "Al", "Al", "Al", "Al", "Al", "Al", "Al"], "cell": [[8.470856, 0.0, 0.0], [0.0, 8.470856, 0.0], [0.0, -1.976533, 22.169873]], "positions": [[0.693901, 6.242752, 17.349092], [2.106405, 0.202212, 16.862196], [0.69608, 1.924424, 18.612827], [2.10353, 4.349577, 19.014368], [0.693218, -1.696095, 19.933194], [2.113682, 0.580597, 20.555489], [0.699477, 2.973362, 21.177259], [2.114415, 5.29835, 21.764382], [0.699437, 1.167021, 0.436278], [2.110212, 3.491658, 1.020995], [0.69948, 5.875707, 1.641571], [2.109885, 8.156741, 2.281618], [0.697399, 2.111167, 3.184647], [2.109359, 4.541383, 3.596584], [0.697947, 6.320204, 5.32619], [2.110078, 0.270654, 4.86261], [0.699385, 2.603934, 16.042472], [2.110646, 4.891214, 15.41756], [0.698086, -1.190091, 14.769497], [2.108396, 1.134279, 14.124223], [0.698509, 3.494803, 13.393676], [2.110449, 5.851853, 12.783426], [0.697217, -0.269863, 12.107108], [2.10918, 2.070547, 11.445824], [0.69759, 4.450329, 10.766477], [2.109184, 6.788234, 10.105077], [0.697488, 0.667399, 9.430537], [2.109665, 3.025674, 8.821947], [0.697985, 5.388283, 8.084961], [2.109461, 7.705824, 7.440602], [0.698179, 1.626612, 6.797368], [2.109691, 3.921438, 6.179502], [3.521544, 6.249447, 17.337924], [4.936682, 0.202212, 16.862196], [3.521544, 1.933533, 18.60533], [4.939558, 4.349577, 19.014368], [3.521544, -1.703211, 19.892212], [4.929405, 0.580597, 20.555489], [3.521544, 2.968888, 21.180113], [4.928673, 5.29835, 21.764382], [3.521544, 1.161354, 0.428164], [4.932875, 3.491658, 1.020995], [3.521544, 5.875344, 1.643361], [4.933202, 8.156741, 2.281618], [3.521544, 2.10902, 3.175666], [4.933728, 4.541383, 3.596584], [3.521544, 6.31921, 5.326124], [4.93301, 0.270654, 4.86261], [3.521544, 2.595404, 16.02802], [4.932442, 4.891214, 15.41756], [3.521544, -1.182772, 14.759814], [4.934691, 1.134279, 14.124223], [3.521544, 3.496529, 13.38971], [4.932638, 5.851853, 12.783426], [3.521544, -0.268085, 12.103287], [4.933907, 2.070547, 11.445824], [3.521544, 4.452049, 10.765213], [4.933904, 6.788234, 10.105077], [3.521544, 0.667166, 9.429952], [4.933422, 3.025674, 8.821947], [3.521544, 5.387784, 8.083694], [4.933627, 7.705824, 7.440602], [3.521544, 1.626597, 6.79718], [4.933397, 3.921438, 6.179502], [6.349187, 6.242752, 17.349092], [7.756972, 0.188289, 16.873341], [6.347007, 1.924424, 18.612827], [7.756972, 4.354736, 18.992169], [6.349869, -1.696095, 19.933194], [7.756972, 0.591045, 20.569343], [6.343611, 2.973362, 21.177259], [7.756972, 5.29108, 21.76869], [6.34365, 1.167021, 0.436278], [7.756972, 3.493106, 1.026875], [6.343608, 5.875707, 1.641571], [7.756972, 8.156387, 2.278237], [6.345688, 2.111167, 3.184647], [7.756972, 4.544937, 3.597824], [6.34514, 6.320204, 5.32619], [7.756972, 0.270941, 4.861382], [6.343703, 2.603934, 16.042472], [7.756972, 4.889475, 15.419253], [6.345001, -1.190091, 14.769497], [7.756972, 1.132775, 14.132575], [6.344579, 3.494803, 13.393676], [7.756972, 5.849799, 12.783365], [6.345871, -0.269863, 12.107108], [7.756972, 2.069538, 11.449093], [6.345497, 4.450329, 10.766477], [7.756972, 6.788618, 10.10545], [6.345599, 0.667399, 9.430537], [7.756972, 3.025799, 8.822892], [6.345103, 5.388283, 8.084961], [7.756972, 7.706016, 7.439677], [6.344908, 1.626612, 6.797368], [7.756972, 3.920844, 6.180078]]}}, {"cell": "Σ9(221) tilt boundary with one Ga", "site": "in place of one Al, 0.1 Å from site 4, with like sites only 2.82 Å apart, 11 neighbours at 2.82–3.00 Å and the next at 3.63", "energy_from_the_grain_eV": -0.128, "k_mesh": [6, 6, 2], "energy_eV": -55123.72586918653, "stress_GPa": [[0.5841, -0.0, -0.0], [-0.0, 0.3371, -0.0554], [-0.0, -0.0554, -0.2083]], "total_site_moment_bohr_magnetons": 0.0, "start_made_by": "relaxation in the learned potential PET-OMat", "start_angstrom": {"symbols": ["Al", "Al", "Al", "Al", "Al", "Al", "Al", "Al", "Al", "Al", "Al", "Al", "Al", "Al", "Al", "Al", "Al", "Al", "Al", "Al", "Al", "Al", "Al", "Al", "Al", "Al", "Al", "Al", "Al", "Al", "Al", "Al", "Al", "Al", "Al", "Al", "Al", "Al", "Al", "Al", "Al", "Al", "Al", "Al", "Al", "Al", "Al", "Al", "Al", "Al", "Al", "Al", "Al", "Al", "Al", "Al", "Al", "Al", "Al", "Al", "Al", "Al", "Al", "Al", "Al", "Al", "Al", "Ga", "Al", "Al", "Al", "Al", "Al", "Al", "Al", "Al", "Al", "Al", "Al", "Al", "Al", "Al", "Al", "Al", "Al", "Al", "Al", "Al", "Al", "Al", "Al", "Al", "Al", "Al", "Al", "Al"], "cell": [[8.470856, 0.0, 0.0], [0.0, 8.470856, 0.0], [0.0, -1.976533, 22.169873]], "positions": [[0.710884, 6.268092, 17.339754], [2.116924, 0.196436, 16.841334], [0.713248, 1.892231, 18.61448], [2.110903, 4.359474, 19.011135], [0.696737, -1.686198, 19.930318], [2.115349, 0.585034, 20.581559], [0.700715, 2.966137, 21.185717], [2.104593, 5.293863, 21.770422], [0.696838, 1.16673, 0.443131], [2.111175, 3.490501, 1.037432], [0.696977, 5.877894, 1.649759], [2.108764, 8.15919, 2.287081], [0.698045, 2.114789, 3.199089], [2.110214, 4.547096, 3.601292], [0.697992, 6.319174, 5.327113], [2.109691, 0.265817, 4.868981], [0.698147, 2.602179, 16.041313], [2.108563, 4.89325, 15.412835], [0.697489, -1.18955, 14.752865], [2.109937, 1.135945, 14.119739], [0.696712, 3.495972, 13.394477], [2.109151, 5.849653, 12.775059], [0.697419, -0.265851, 12.099703], [2.109292, 2.072529, 11.444088], [0.697981, 4.448803, 10.763903], [2.110095, 6.788897, 10.105346], [0.697822, 0.66828, 9.427914], [2.109643, 3.024394, 8.819538], [0.69818, 5.388366, 8.086421], [2.109881, 7.705697, 7.443038], [0.697744, 1.627578, 6.795958], [2.109501, 3.922797, 6.180654], [3.521544, 6.242838, 17.346607], [4.926163, 0.196436, 16.841334], [3.521544, 1.919518, 18.616554], [4.932185, 4.359474, 19.011135], [3.521544, -1.699115, 19.934588], [4.927738, 0.585034, 20.581559], [3.521544, 2.97287, 21.184046], [4.938494, 5.293863, 21.770422], [3.521544, 1.161285, 0.442277], [4.931912, 3.490501, 1.037432], [3.521544, 5.879387, 1.644837], [4.934324, 8.15919, 2.287081], [3.521544, 2.114144, 3.199731], [4.932873, 4.547096, 3.601292], [3.521544, 6.318911, 5.327654], [4.933396, 0.265817, 4.868981], [3.521544, 2.60475, 16.039414], [4.934525, 4.89325, 15.412835], [3.521544, -1.194213, 14.754077], [4.93315, 1.135945, 14.119739], [3.521544, 3.494229, 13.392263], [4.933936, 5.849653, 12.775059], [3.521544, -0.266458, 12.101012], [4.933796, 2.072529, 11.444088], [3.521544, 4.44892, 10.764199], [4.932992, 6.788897, 10.105346], [3.521544, 0.668888, 9.428217], [4.933444, 3.024394, 8.819538], [3.521544, 5.387864, 8.086192], [4.933206, 7.705697, 7.443038], [3.521544, 1.628342, 6.79594], [4.933586, 3.922797, 6.180654], [6.332204, 6.268092, 17.339754], [7.756972, 0.196013, 16.848512], [6.329839, 1.892231, 18.61448], [7.756972, 4.306354, 18.855658], [6.346351, -1.686198, 19.930318], [7.756972, 0.597143, 20.577601], [6.342373, 2.966137, 21.185717], [7.756972, 5.287091, 21.754416], [6.346249, 1.16673, 0.443131], [7.756972, 3.491929, 1.041065], [6.346111, 5.877894, 1.649759], [7.756972, 8.157618, 2.283025], [6.345043, 2.114789, 3.199089], [7.756972, 4.54577, 3.605092], [6.345095, 6.319174, 5.327113], [7.756972, 0.265778, 4.866306], [6.34494, 2.602179, 16.041313], [7.756972, 4.900019, 15.421094], [6.345599, -1.18955, 14.752865], [7.756972, 1.137576, 14.122427], [6.346375, 3.495972, 13.394477], [7.756972, 5.850524, 12.775575], [6.345668, -0.265851, 12.099703], [7.756972, 2.072323, 11.444909], [6.345107, 4.448803, 10.763903], [7.756972, 6.788893, 10.104384], [6.345266, 0.66828, 9.427914], [7.756972, 3.024053, 8.820459], [6.344908, 5.388366, 8.086421], [7.756972, 7.705515, 7.441495], [6.345344, 1.627578, 6.795958], [7.756972, 3.922847, 6.182594]]}, "relaxed_by_dft_angstrom": {"symbols": ["Al", "Al", "Al", "Al", "Al", "Al", "Al", "Al", "Al", "Al", "Al", "Al", "Al", "Al", "Al", "Al", "Al", "Al", "Al", "Al", "Al", "Al", "Al", "Al", "Al", "Al", "Al", "Al", "Al", "Al", "Al", "Al", "Al", "Al", "Al", "Al", "Al", "Al", "Al", "Al", "Al", "Al", "Al", "Al", "Al", "Al", "Al", "Al", "Al", "Al", "Al", "Al", "Al", "Al", "Al", "Al", "Al", "Al", "Al", "Al", "Al", "Al", "Al", "Al", "Al", "Al", "Al", "Ga", "Al", "Al", "Al", "Al", "Al", "Al", "Al", "Al", "Al", "Al", "Al", "Al", "Al", "Al", "Al", "Al", "Al", "Al", "Al", "Al", "Al", "Al", "Al", "Al", "Al", "Al", "Al", "Al"], "cell": [[8.470856, 0.0, 0.0], [0.0, 8.470856, 0.0], [0.0, -1.976533, 22.169873]], "positions": [[0.692392, 6.251168, 17.343318], [2.112058, 0.186709, 16.855239], [0.7059, 1.902811, 18.607383], [2.110358, 4.358742, 18.993911], [0.700314, -1.687033, 19.931905], [2.112369, 0.585009, 20.572446], [0.70204, 2.968808, 21.187159], [2.107603, 5.295222, 21.766648], [0.698494, 1.171507, 0.443563], [2.111129, 3.495629, 1.029296], [0.697901, 5.876965, 1.647337], [2.10959, 8.15638, 2.282782], [0.698264, 2.113468, 3.19208], [2.110483, 4.54731, 3.599414], [0.697969, 6.320199, 5.329952], [2.110105, 0.269244, 4.864143], [0.699649, 2.594375, 16.030667], [2.107302, 4.889906, 15.416919], [0.700143, -1.186289, 14.759013], [2.111476, 1.133764, 14.122051], [0.698947, 3.494652, 13.385572], [2.109884, 5.851679, 12.778686], [0.698475, -0.268966, 12.102258], [2.110113, 2.070582, 11.444487], [0.698081, 4.452052, 10.764589], [2.109627, 6.789519, 10.10318], [0.697647, 0.668081, 9.429744], [2.109622, 3.026884, 8.821891], [0.69816, 5.388232, 8.084173], [2.109559, 7.705974, 7.440815], [0.698095, 1.626732, 6.798062], [2.109474, 3.921329, 6.180328], [3.521544, 6.241992, 17.344689], [4.93103, 0.186709, 16.855239], [3.521544, 1.920618, 18.6109], [4.932729, 4.358742, 18.993911], [3.521544, -1.697217, 19.930695], [4.930718, 0.585009, 20.572446], [3.521544, 2.975422, 21.174715], [4.935484, 5.295222, 21.766648], [3.521544, 1.166122, 0.441421], [4.931959, 3.495629, 1.029296], [3.521544, 5.877704, 1.640915], [4.933498, 8.15638, 2.282782], [3.521544, 2.113506, 3.190097], [4.932604, 4.54731, 3.599414], [3.521544, 6.319281, 5.329769], [4.932983, 0.269244, 4.864143], [3.521544, 2.599654, 16.036587], [4.935786, 4.889906, 15.416919], [3.521544, -1.192596, 14.761154], [4.931612, 1.133764, 14.122051], [3.521544, 3.497413, 13.389972], [4.933203, 5.851679, 12.778686], [3.521544, -0.269115, 12.10223], [4.932974, 2.070582, 11.444487], [3.521544, 4.452113, 10.763914], [4.933461, 6.789519, 10.10318], [3.521544, 0.667544, 9.429821], [4.933465, 3.026884, 8.821891], [3.521544, 5.388512, 8.084221], [4.933528, 7.705974, 7.440815], [3.521544, 1.627047, 6.79757], [4.933613, 3.921329, 6.180328], [6.350695, 6.251168, 17.343318], [7.756972, 0.193619, 16.85573], [6.337187, 1.902811, 18.607383], [7.756972, 4.318845, 18.984652], [6.342774, -1.687033, 19.931905], [7.756972, 0.595276, 20.571429], [6.341048, 2.968808, 21.187159], [7.756972, 5.300702, 21.776608], [6.344594, 1.171507, 0.443563], [7.756972, 3.495727, 1.033843], [6.345187, 5.876965, 1.647337], [7.756972, 8.158061, 2.283886], [6.344824, 2.113468, 3.19208], [7.756972, 4.547384, 3.603147], [6.345119, 6.320199, 5.329952], [7.756972, 0.26965, 4.864496], [6.343439, 2.594375, 16.030667], [7.756972, 4.89323, 15.39992], [6.342945, -1.186289, 14.759013], [7.756972, 1.133949, 14.117718], [6.344141, 3.494652, 13.385572], [7.756972, 5.853165, 12.776427], [6.344613, -0.268966, 12.102258], [7.756972, 2.06982, 11.442588], [6.345007, 4.452052, 10.764589], [7.756972, 6.78971, 10.102513], [6.34544, 0.668081, 9.429744], [7.756972, 3.026815, 8.822715], [6.344928, 5.388232, 8.084173], [7.756972, 7.706041, 7.440733], [6.344993, 1.626732, 6.798062], [7.756972, 3.920723, 6.182016]]}}, {"cell": "Σ9(221) tilt boundary with one Ga", "site": "interstitial, with like sites only 2.81 Å apart, 9 neighbours at 2.48–2.96 Å and the next at 3.43", "energy_from_the_grain_eV": 0.383, "k_mesh": [6, 6, 2], "energy_eV": -55663.5694469472, "stress_GPa": [[0.0303, -0.0, -0.0], [-0.0, -0.63, 0.0669], [-0.0, 0.0669, -1.2141]], "total_site_moment_bohr_magnetons": 0.0, "start_made_by": "relaxation in the learned potential PET-OMat", "start_angstrom": {"symbols": ["Al", "Al", "Al", "Al", "Al", "Al", "Al", "Al", "Al", "Al", "Al", "Al", "Al", "Al", "Al", "Al", "Al", "Al", "Al", "Al", "Al", "Al", "Al", "Al", "Al", "Al", "Al", "Al", "Al", "Al", "Al", "Al", "Al", "Al", "Al", "Al", "Al", "Al", "Al", "Al", "Al", "Al", "Al", "Al", "Al", "Al", "Al", "Al", "Al", "Al", "Al", "Al", "Al", "Al", "Al", "Al", "Al", "Al", "Al", "Al", "Al", "Al", "Al", "Al", "Al", "Al", "Al", "Al", "Al", "Al", "Al", "Al", "Al", "Al", "Al", "Al", "Al", "Al", "Al", "Al", "Al", "Al", "Al", "Al", "Al", "Al", "Al", "Al", "Al", "Al", "Al", "Al", "Al", "Al", "Al", "Al", "Ga"], "cell": [[8.470856, 0.0, 0.0], [0.0, 8.470856, 0.0], [0.0, -1.976533, 22.169873]], "positions": [[0.700245, 6.130366, 17.269451], [2.109265, 0.107767, 17.268058], [0.703124, 2.335725, 18.563744], [2.109265, 4.665491, 19.152935], [0.700079, -1.322824, 19.737482], [2.109265, 0.956762, 20.44218], [0.701523, 3.325359, 21.186248], [2.109265, 5.679898, 21.733996], [0.649895, 1.540476, 0.200717], [2.109265, 3.841799, 0.967818], [0.716431, 6.244143, 1.667784], [2.109265, 8.749334, 2.059157], [0.455398, 2.428575, 2.820282], [2.109265, 4.568485, 3.641585], [0.572035, 5.944972, 5.652073], [2.109265, 1.443439, 4.66084], [0.696162, 2.254976, 15.96142], [2.109265, 4.626506, 15.433702], [0.696857, -1.402808, 14.77197], [2.109265, 0.856152, 14.087943], [0.695106, 3.253068, 13.39677], [2.109265, 5.60137, 12.803917], [0.694374, -0.541553, 12.090701], [2.109265, 1.821973, 11.472111], [0.68659, 4.194607, 10.80408], [2.109265, 6.532241, 10.115561], [0.69388, 0.41294, 9.499246], [2.109265, 2.788651, 8.881745], [0.677159, 5.116277, 8.190996], [2.109265, 7.480606, 7.450166], [0.686252, 1.372483, 6.949924], [2.109265, 3.686849, 6.265314], [3.518286, 6.130366, 17.269451], [4.93265, 0.106973, 17.276456], [3.515406, 2.335725, 18.563744], [4.928542, 4.667645, 19.142943], [3.518451, -1.322824, 19.737482], [4.940297, 0.955157, 20.404508], [3.517007, 3.325359, 21.186248], [4.930816, 5.681604, 21.712562], [3.568635, 1.540476, 0.200717], [4.961689, 3.874281, 0.8894], [3.502099, 6.244143, 1.667784], [4.988755, 8.530147, 2.188144], [3.763132, 2.428575, 2.820282], [4.965058, 4.730141, 3.54073], [3.646495, 5.944972, 5.652073], [4.617291, 0.056496, 4.827859], [3.522368, 2.254976, 15.96142], [4.934379, 4.627687, 15.438942], [3.521673, -1.402808, 14.77197], [4.9317, 0.858559, 14.079887], [3.523424, 3.253068, 13.39677], [4.936425, 5.605755, 12.808812], [3.524157, -0.541553, 12.090701], [4.934397, 1.830182, 11.452984], [3.531941, 4.194607, 10.80408], [4.949562, 6.526299, 10.116594], [3.52465, 0.41294, 9.499246], [4.959246, 2.780868, 8.8037], [3.541371, 5.116277, 8.190996], [4.940757, 7.498715, 7.488022], [3.532278, 1.372483, 6.949924], [4.957356, 3.603642, 6.092906], [6.344693, 6.135092, 17.275166], [7.756736, 0.106973, 17.276456], [6.344693, 2.344719, 18.53682], [7.760844, 4.667645, 19.142943], [6.344693, -1.320931, 19.755501], [7.749089, 0.955157, 20.404508], [6.344693, 3.344031, 21.138964], [7.758571, 5.681604, 21.712562], [6.344693, 1.538879, 0.288506], [7.727697, 3.874281, 0.8894], [6.344693, 6.198944, 1.629419], [7.700631, 8.530147, 2.188144], [6.344693, 2.201641, 3.881884], [7.724328, 4.730141, 3.54073], [6.344693, 6.299514, 5.39624], [8.072095, 0.056496, 4.827859], [6.344693, 2.252068, 15.947261], [7.755008, 4.627687, 15.438942], [6.344693, -1.398806, 14.774575], [7.757686, 0.858559, 14.079887], [6.344693, 3.258328, 13.388238], [7.752961, 5.605755, 12.808812], [6.344693, -0.526301, 12.083415], [7.754989, 1.830182, 11.452984], [6.344693, 4.201595, 10.775504], [7.739824, 6.526299, 10.116594], [6.344693, 0.436688, 9.44654], [7.73014, 2.780868, 8.8037], [6.344693, 5.11825, 8.026234], [7.74863, 7.498715, 7.488022], [6.344693, 1.291086, 6.679961], [7.73203, 3.603642, 6.092906], [2.109265, 7.315537, 4.111261]]}, "relaxed_by_dft_angstrom": {"symbols": ["Al", "Al", "Al", "Al", "Al", "Al", "Al", "Al", "Al", "Al", "Al", "Al", "Al", "Al", "Al", "Al", "Al", "Al", "Al", "Al", "Al", "Al", "Al", "Al", "Al", "Al", "Al", "Al", "Al", "Al", "Al", "Al", "Al", "Al", "Al", "Al", "Al", "Al", "Al", "Al", "Al", "Al", "Al", "Al", "Al", "Al", "Al", "Al", "Al", "Al", "Al", "Al", "Al", "Al", "Al", "Al", "Al", "Al", "Al", "Al", "Al", "Al", "Al", "Al", "Al", "Al", "Al", "Al", "Al", "Al", "Al", "Al", "Al", "Al", "Al", "Al", "Al", "Al", "Al", "Al", "Al", "Al", "Al", "Al", "Al", "Al", "Al", "Al", "Al", "Al", "Al", "Al", "Al", "Al", "Al", "Al", "Ga"], "cell": [[8.470856, 0.0, 0.0], [0.0, 8.470856, 0.0], [0.0, -1.976533, 22.169873]], "positions": [[0.697515, 6.107712, 17.254927], [2.109265, 0.080846, 17.307671], [0.7022, 2.357934, 18.569234], [2.109265, 4.690665, 19.127712], [0.698671, -1.317225, 19.714556], [2.109265, 0.953604, 20.426098], [0.695372, 3.323856, 21.186132], [2.109265, 5.680395, 21.718298], [0.656431, 1.554884, 0.203741], [2.109265, 3.852688, 0.949637], [0.705579, 6.269578, 1.663603], [2.109265, 8.756051, 2.05594], [0.493578, 2.43514, 2.871867], [2.109265, 4.591015, 3.598983], [0.606105, 5.945065, 5.603381], [2.109265, 1.337973, 4.673349], [0.693049, 2.248707, 15.967844], [2.109265, 4.611895, 15.428703], [0.695005, -1.384627, 14.788545], [2.109265, 0.865644, 14.095969], [0.696238, 3.252845, 13.395903], [2.109265, 5.613481, 12.813875], [0.694905, -0.532868, 12.099486], [2.109265, 1.819232, 11.469362], [0.690425, 4.198934, 10.805416], [2.109265, 6.535422, 10.127401], [0.696612, 0.413323, 9.488888], [2.109265, 2.780915, 8.867998], [0.68819, 5.105254, 8.175556], [2.109265, 7.473284, 7.469012], [0.678431, 1.376981, 6.920616], [2.109265, 3.663888, 6.206147], [3.521015, 6.107712, 17.254927], [4.933181, 0.081069, 17.325988], [3.51633, 2.357934, 18.569234], [4.929559, 4.689519, 19.125681], [3.519859, -1.317225, 19.714556], [4.940601, 0.953429, 20.392054], [3.523159, 3.323856, 21.186132], [4.930251, 5.682768, 21.714902], [3.562099, 1.554884, 0.203741], [4.962814, 3.871717, 0.885778], [3.512952, 6.269578, 1.663603], [4.984665, 8.5737, 2.188498], [3.724952, 2.43514, 2.871867], [4.972369, 4.713575, 3.535314], [3.612425, 5.945065, 5.603381], [4.689177, 0.011862, 4.844545], [3.525481, 2.248707, 15.967844], [4.934735, 4.61798, 15.425954], [3.523525, -1.384627, 14.788545], [4.933236, 0.869014, 14.084442], [3.522292, 3.252845, 13.395903], [4.936046, 5.617854, 12.811264], [3.523625, -0.532868, 12.099486], [4.933574, 1.826718, 11.450168], [3.528105, 4.198934, 10.805416], [4.942248, 6.531858, 10.124907], [3.521918, 0.413323, 9.488888], [4.953252, 2.775808, 8.815568], [3.53034, 5.105254, 8.175556], [4.933269, 7.482618, 7.496059], [3.540099, 1.376981, 6.920616], [4.953026, 3.628257, 6.105512], [6.344693, 6.109797, 17.262715], [7.756205, 0.081069, 17.325988], [6.344693, 2.363503, 18.543931], [7.759827, 4.689519, 19.125681], [6.344693, -1.319345, 19.737887], [7.748785, 0.953429, 20.392054], [6.344693, 3.342922, 21.149514], [7.759135, 5.682768, 21.714902], [6.344693, 1.545563, 0.269124], [7.726572, 3.871717, 0.885778], [6.344693, 6.233889, 1.640586], [7.704721, 8.5737, 2.188498], [6.344693, 2.218057, 3.948516], [7.717018, 4.713575, 3.535314], [6.344693, 6.221027, 5.413343], [8.000209, 0.011862, 4.844545], [6.344693, 2.248382, 15.952215], [7.754651, 4.61798, 15.425954], [6.344693, -1.38071, 14.790736], [7.75615, 0.869014, 14.084442], [6.344693, 3.258222, 13.385297], [7.753341, 5.617854, 12.811264], [6.344693, -0.520829, 12.092212], [7.755812, 1.826718, 11.450168], [6.344693, 4.204979, 10.778682], [7.747138, 6.531858, 10.124907], [6.344693, 0.430332, 9.442859], [7.736134, 2.775808, 8.815568], [6.344693, 5.119074, 8.054101], [7.756117, 7.482618, 7.496059], [6.344693, 1.319622, 6.713329], [7.73636, 3.628257, 6.105512], [2.109265, 7.271562, 4.043329]]}}, {"cell": "clean Σ5(100) twist boundary", "dft_version": "0.2.0", "k_mesh": [6, 6, 3], "energy_eV": -54036.166328164334, "stress_GPa": [[-0.0822, -0.0, -0.0], [-0.0, -0.0822, -0.0], [-0.0, -0.0, 0.0607]], "total_site_moment_bohr_magnetons": 0.0, "start_made_by": "relaxation in the learned potential PET-OMat", "start_angstrom": {"symbols": ["Al", "Al", "Al", "Al", "Al", "Al", "Al", "Al", "Al", "Al", "Al", "Al", "Al", "Al", "Al", "Al", "Al", "Al", "Al", "Al", "Al", "Al", "Al", "Al", "Al", "Al", "Al", "Al", "Al", "Al", "Al", "Al", "Al", "Al", "Al", "Al", "Al", "Al", "Al", "Al", "Al", "Al", "Al", "Al", "Al", "Al", "Al", "Al", "Al", "Al", "Al", "Al", "Al", "Al", "Al", "Al", "Al", "Al", "Al", "Al", "Al", "Al", "Al", "Al", "Al", "Al", "Al", "Al", "Al", "Al", "Al", "Al", "Al", "Al", "Al", "Al", "Al", "Al", "Al", "Al", "Al", "Al", "Al", "Al", "Al", "Al", "Al", "Al", "Al", "Al", "Al", "Al", "Al", "Al", "Al", "Al", "Al", "Al", "Al", "Al"], "cell": [[8.470856, -2.823619, 0.0], [2.823619, 8.470856, 0.0], [0.0, 0.0, 20.58118]], "positions": [[8.517348, 2.844556, 16.66995], [2.781932, 2.82742, 16.66995], [2.834589, 5.615518, 16.66995], [8.473259, -2.81125, 16.311256], [8.464691, 0.056458, 16.66995], [9.920621, 4.264508, 18.564726], [4.254542, 4.212245, 18.564726], [7.044739, 1.459731, 18.564726], [1.37866, 1.407468, 18.564726], [9.885069, 1.424179, 18.669781], [8.473259, -2.81125, 0.010575], [8.441166, 0.01329, 0.010575], [8.47418, 2.868081, 0.010575], [2.8251, 2.803895, 0.010575], [2.858114, 5.658686, 0.010575], [1.37866, 1.407468, 2.037605], [9.885069, 1.424179, 1.93255], [9.920621, 4.264508, 2.037605], [4.254542, 4.212245, 2.037605], [7.044739, 1.459731, 2.037605], [2.781932, 2.82742, 3.932381], [2.834589, 5.615518, 3.932381], [5.64964, 2.835988, 4.291075], [8.464691, 0.056458, 3.932381], [8.517348, 2.844556, 3.932381], [3.141691, 6.536823, 14.222971], [8.15759, -0.864847, 14.222971], [7.596043, 3.151658, 14.222971], [9.885069, 1.424179, 14.581665], [3.703238, 2.520319, 14.222971], [7.943236, 1.160232, 12.328196], [1.678159, 2.305965, 12.328196], [9.621122, 3.366012, 12.328196], [3.356045, 4.511744, 12.328196], [5.64964, 2.835988, 12.22314], [9.885069, 1.424179, 10.301166], [3.654588, 2.527399, 10.301166], [3.13461, 6.488174, 10.301166], [8.16467, -0.816198, 10.301166], [7.644692, 3.144577, 10.301166], [3.356045, 4.511744, 8.274135], [8.473259, -2.81125, 8.379191], [7.943236, 1.160232, 8.274135], [1.678159, 2.305965, 8.274135], [9.621122, 3.366012, 8.274135], [8.15759, -0.864847, 6.37936], [7.596043, 3.151658, 6.37936], [9.885069, 1.424179, 6.020666], [3.703238, 2.520319, 6.37936], [3.141691, 6.536823, 6.37936], [2.870111, 0.020937, 16.66995], [8.42917, 5.651039, 16.66995], [5.658208, -0.03172, 16.66995], [5.64964, 2.835988, 16.311256], [5.641073, 5.703696, 16.66995], [4.273384, 1.44089, 18.564726], [7.078161, -1.434993, 18.564726], [4.22112, 7.106969, 18.564726], [7.025897, 4.231086, 18.564726], [4.237831, -1.39944, 18.669781], [5.64964, 2.835988, 0.010575], [5.617548, 5.660528, 0.010575], [2.826943, 0.044462, 0.010575], [8.472338, 5.627514, 0.010575], [5.681733, 0.011448, 0.010575], [7.025897, 4.231086, 2.037605], [4.237831, -1.39944, 1.93255], [4.273384, 1.44089, 2.037605], [7.078161, -1.434993, 2.037605], [4.22112, 7.106969, 2.037605], [8.42917, 5.651039, 3.932381], [5.658208, -0.03172, 3.932381], [0.002403, 0.012369, 4.291075], [5.641073, 5.703696, 3.932381], [2.870111, 0.020937, 3.932381], [5.96531, 0.889586, 14.222971], [5.333971, 4.782391, 14.222971], [1.948805, 0.328039, 14.222971], [4.237831, -1.39944, 14.581665], [9.350475, 5.343937, 14.222971], [5.119617, 6.80747, 12.328196], [7.325396, 5.129583, 12.328196], [3.973885, 0.542393, 12.328196], [6.179664, -1.135494, 12.328196], [0.002403, 0.012369, 12.22314], [4.237831, -1.39944, 10.301166], [9.301826, 5.351018, 10.301166], [5.958229, 0.840936, 10.301166], [5.341052, 4.83104, 10.301166], [1.997455, 0.320958, 10.301166], [6.179664, -1.135494, 8.274135], [5.64964, 2.835988, 8.379191], [5.119617, 6.80747, 8.274135], [7.325396, 5.129583, 8.274135], [3.973885, 0.542393, 8.274135], [5.333971, 4.782391, 6.37936], [1.948805, 0.328039, 6.37936], [4.237831, -1.39944, 6.020666], [9.350475, 5.343937, 6.37936], [5.96531, 0.889586, 6.37936]]}, "relaxed_by_dft_angstrom": {"symbols": ["Al", "Al", "Al", "Al", "Al", "Al", "Al", "Al", "Al", "Al", "Al", "Al", "Al", "Al", "Al", "Al", "Al", "Al", "Al", "Al", "Al", "Al", "Al", "Al", "Al", "Al", "Al", "Al", "Al", "Al", "Al", "Al", "Al", "Al", "Al", "Al", "Al", "Al", "Al", "Al", "Al", "Al", "Al", "Al", "Al", "Al", "Al", "Al", "Al", "Al", "Al", "Al", "Al", "Al", "Al", "Al", "Al", "Al", "Al", "Al", "Al", "Al", "Al", "Al", "Al", "Al", "Al", "Al", "Al", "Al", "Al", "Al", "Al", "Al", "Al", "Al", "Al", "Al", "Al", "Al", "Al", "Al", "Al", "Al", "Al", "Al", "Al", "Al", "Al", "Al", "Al", "Al", "Al", "Al", "Al", "Al", "Al", "Al", "Al", "Al"], "cell": [[8.470856, -2.823619, 0.0], [2.823619, 8.470856, 0.0], [0.0, 0.0, 20.58118]], "positions": [[8.516892, 2.835387, 16.662314], [2.782389, 2.836589, 16.662314], [2.825421, 5.615974, 16.662314], [8.473259, -2.811249, 16.359196], [8.47386, 0.056002, 16.662314], [9.909725, 4.260943, 18.573908], [4.250977, 4.223141, 18.573908], [7.048304, 1.448835, 18.573908], [1.389556, 1.411033, 18.573908], [9.885068, 1.424179, 18.658242], [8.473259, -2.811249, 0.010576], [8.453695, 0.012795, 0.010576], [8.473685, 2.855552, 0.010576], [2.825596, 2.816424, 0.010576], [2.845586, 5.659181, 0.010576], [1.389556, 1.411033, 2.028423], [9.885068, 1.424179, 1.944089], [9.909725, 4.260943, 2.028423], [4.250977, 4.223141, 2.028423], [7.048304, 1.448835, 2.028423], [2.782389, 2.836589, 3.940017], [2.825421, 5.615974, 3.940017], [5.64964, 2.835988, 4.243135], [8.47386, 0.056002, 3.940017], [8.516892, 2.835387, 3.940017], [3.134082, 6.541959, 14.230607], [8.165199, -0.869983, 14.230607], [7.590907, 3.144048, 14.230607], [9.885068, 1.424179, 14.533725], [3.708374, 2.527928, 14.230607], [7.933846, 1.153654, 12.319013], [1.684737, 2.296575, 12.319013], [9.614544, 3.375401, 12.319013], [3.365435, 4.518322, 12.319013], [5.64964, 2.835988, 12.234679], [9.885068, 1.424179, 10.301166], [3.66171, 2.53772, 10.301166], [3.12429, 6.495295, 10.301166], [8.174991, -0.823319, 10.301166], [7.637571, 3.134256, 10.301166], [3.365435, 4.518322, 8.283318], [8.473259, -2.811249, 8.367652], [7.933846, 1.153654, 8.283318], [1.684737, 2.296575, 8.283318], [9.614544, 3.375401, 8.283318], [8.165199, -0.869983, 6.371724], [7.590907, 3.144048, 6.371724], [9.885068, 1.424179, 6.068606], [3.708374, 2.527928, 6.371724], [3.134082, 6.541959, 6.371724], [2.869654, 0.011768, 16.662314], [8.429627, 5.660208, 16.662314], [5.649039, -0.031263, 16.662314], [5.64964, 2.835988, 16.359196], [5.650242, 5.703239, 16.662314], [4.262487, 1.437325, 18.573908], [7.074596, -1.424096, 18.573908], [4.224685, 7.096072, 18.573908], [7.036793, 4.234651, 18.573908], [4.237831, -1.39944, 18.658242], [5.64964, 2.835988, 0.010576], [5.630077, 5.660033, 0.010576], [2.826447, 0.031933, 0.010576], [8.472833, 5.640043, 0.010576], [5.669204, 0.011943, 0.010576], [7.036793, 4.234651, 2.028423], [4.237831, -1.39944, 1.944089], [4.262487, 1.437325, 2.028423], [7.074596, -1.424096, 2.028423], [4.224685, 7.096072, 2.028423], [8.429627, 5.660208, 3.940017], [5.649039, -0.031263, 3.940017], [0.002403, 0.01237, 4.243135], [5.650242, 5.703239, 3.940017], [2.869654, 0.011768, 3.940017], [5.957701, 0.894722, 14.230607], [5.34158, 4.777254, 14.230607], [1.943669, 0.32043, 14.230607], [4.237831, -1.39944, 14.533725], [9.355611, 5.351546, 14.230607], [5.110227, 6.800892, 12.319013], [7.331974, 5.120194, 12.319013], [3.967307, 0.551783, 12.319013], [6.189053, -1.128916, 12.319013], [0.002403, 0.01237, 12.234679], [4.237831, -1.39944, 10.301166], [9.308947, 5.361338, 10.301166], [5.947909, 0.848057, 10.301166], [5.351372, 4.823919, 10.301166], [1.990334, 0.310638, 10.301166], [6.189053, -1.128916, 8.283318], [5.64964, 2.835988, 8.367652], [5.110227, 6.800892, 8.283318], [7.331974, 5.120194, 8.283318], [3.967307, 0.551783, 8.283318], [5.34158, 4.777254, 6.371724], [1.943669, 0.32043, 6.371724], [4.237831, -1.39944, 6.068606], [9.355611, 5.351546, 6.371724], [5.957701, 0.894722, 6.371724]]}}, {"cell": "Σ5(100) twist boundary with one Ga", "site": "in place of one Al, 0.0 Å from site 1, with like sites only 2.62 Å apart, 10 neighbours at 2.59–2.94 Å and the next at 3.66", "energy_from_the_grain_eV": -0.257, "k_mesh": [6, 6, 3], "energy_eV": -57286.06854921738, "stress_GPa": [[-0.0988, 0.0068, -0.0382], [0.0068, -0.0814, 0.0571], [-0.0382, 0.0571, 0.0732]], "total_site_moment_bohr_magnetons": 0.0, "start_made_by": "relaxation in the learned potential PET-OMat", "start_angstrom": {"symbols": ["Al", "Al", "Al", "Al", "Al", "Al", "Al", "Al", "Al", "Al", "Al", "Al", "Al", "Al", "Al", "Al", "Al", "Al", "Al", "Al", "Al", "Al", "Al", "Al", "Al", "Al", "Al", "Al", "Al", "Al", "Al", "Al", "Al", "Al", "Al", "Al", "Al", "Al", "Al", "Al", "Al", "Al", "Al", "Al", "Al", "Al", "Ga", "Al", "Al", "Al", "Al", "Al", "Al", "Al", "Al", "Al", "Al", "Al", "Al", "Al", "Al", "Al", "Al", "Al", "Al", "Al", "Al", "Al", "Al", "Al", "Al", "Al", "Al", "Al", "Al", "Al", "Al", "Al", "Al", "Al", "Al", "Al", "Al", "Al", "Al", "Al", "Al", "Al", "Al", "Al", "Al", "Al", "Al", "Al", "Al", "Al", "Al", "Al", "Al", "Al"], "cell": [[8.470856, -2.823619, 0.0], [2.823619, 8.470856, 0.0], [0.0, 0.0, 20.58118]], "positions": [[8.520187, 2.840248, 16.66472], [2.782473, 2.837697, 16.667341], [2.829412, 5.616788, 16.664201], [8.472649, -2.80858, 16.364172], [8.474885, 0.060239, 16.667766], [9.911501, 4.26365, 18.577277], [4.251651, 4.224827, 18.577914], [7.048814, 1.453037, 18.576995], [1.388657, 1.412694, 18.578831], [9.885919, 1.427354, 18.660504], [8.472522, -2.809895, 0.015789], [8.454306, 0.015612, 0.013897], [8.474312, 2.856129, 0.016293], [2.82527, 2.817315, 0.014064], [2.845129, 5.661181, 0.013505], [1.390036, 1.410953, 2.032629], [9.884264, 1.425991, 1.948567], [9.908707, 4.262667, 2.034985], [4.246976, 4.227516, 2.028721], [7.048669, 1.449656, 2.035975], [2.780394, 2.832982, 3.941343], [2.817051, 5.617747, 3.945951], [5.620536, 2.832783, 4.218919], [8.47608, 0.059442, 3.948061], [8.511228, 2.835384, 3.954508], [3.129998, 6.549627, 14.233973], [8.165088, -0.862981, 14.236453], [7.589129, 3.150811, 14.23485], [9.884952, 1.428424, 14.535057], [3.710435, 2.536503, 14.235607], [7.933517, 1.161683, 12.321713], [1.685241, 2.304459, 12.326206], [9.611967, 3.383153, 12.320805], [3.366623, 4.52639, 12.324083], [5.652079, 2.844553, 12.237272], [9.888524, 1.430263, 10.305221], [3.661702, 2.542388, 10.308816], [3.126901, 6.50293, 10.309083], [8.178899, -0.816567, 10.3088], [7.638095, 3.140473, 10.297939], [3.368173, 4.522533, 8.286064], [8.476124, -2.8006, 8.375493], [7.935872, 1.161543, 8.289204], [1.692921, 2.302614, 8.288062], [9.621791, 3.38558, 8.292276], [8.173498, -0.856926, 6.382827], [7.605128, 3.152241, 6.361135], [9.910826, 1.405596, 6.07228], [3.723003, 2.524726, 6.373331], [3.128044, 6.548019, 6.376343], [2.870743, 0.013373, 16.668892], [8.432047, 5.664028, 16.670081], [5.649656, -0.028401, 16.667497], [5.650286, 2.839216, 16.36446], [5.654193, 5.70511, 16.670951], [4.262723, 1.440022, 18.578965], [7.075399, -1.420639, 18.57973], [4.225152, 7.098752, 18.577834], [7.038745, 4.236251, 18.580563], [4.239105, -1.397306, 18.66441], [5.651146, 2.837489, 0.016002], [5.631091, 5.660575, 0.015283], [2.82532, 0.03114, 0.01422], [8.473354, 5.640329, 0.017333], [5.669808, 0.013167, 0.016005], [7.037153, 4.233086, 2.03995], [4.236919, -1.400312, 1.949404], [4.258897, 1.434825, 2.029], [7.076617, -1.419245, 2.033036], [4.223898, 7.096014, 2.034573], [8.434061, 5.667026, 3.941742], [5.648421, -0.02773, 3.945491], [0.0034, 0.015501, 4.247482], [5.647277, 5.699211, 3.945577], [2.870404, 0.007296, 3.948345], [5.95775, 0.900461, 14.236297], [5.339662, 4.785673, 14.237898], [1.944187, 0.328807, 14.238091], [4.237589, -1.39516, 14.539424], [9.353495, 5.358382, 14.236001], [5.111, 6.808535, 12.326683], [7.331674, 5.126596, 12.322701], [3.967782, 0.559799, 12.325849], [6.190004, -1.120994, 12.324168], [0.002619, 0.020429, 12.241391], [4.237073, -1.393265, 10.308365], [9.309968, 5.368645, 10.30706], [5.948165, 0.853549, 10.306954], [5.351359, 4.830039, 10.305555], [1.991867, 0.316204, 10.307232], [6.191799, -1.121309, 8.291426], [5.646527, 2.838245, 8.374408], [5.105867, 6.801502, 8.287656], [7.332082, 5.126128, 8.288261], [3.969892, 0.551064, 8.288899], [5.341565, 4.773878, 6.372494], [1.946327, 0.320406, 6.379844], [4.234692, -1.412301, 6.07449], [9.36204, 5.37015, 6.377432], [5.959269, 0.895446, 6.373638]]}, "relaxed_by_dft_angstrom": {"symbols": ["Al", "Al", "Al", "Al", "Al", "Al", "Al", "Al", "Al", "Al", "Al", "Al", "Al", "Al", "Al", "Al", "Al", "Al", "Al", "Al", "Al", "Al", "Al", "Al", "Al", "Al", "Al", "Al", "Al", "Al", "Al", "Al", "Al", "Al", "Al", "Al", "Al", "Al", "Al", "Al", "Al", "Al", "Al", "Al", "Al", "Al", "Ga", "Al", "Al", "Al", "Al", "Al", "Al", "Al", "Al", "Al", "Al", "Al", "Al", "Al", "Al", "Al", "Al", "Al", "Al", "Al", "Al", "Al", "Al", "Al", "Al", "Al", "Al", "Al", "Al", "Al", "Al", "Al", "Al", "Al", "Al", "Al", "Al", "Al", "Al", "Al", "Al", "Al", "Al", "Al", "Al", "Al", "Al", "Al", "Al", "Al", "Al", "Al", "Al", "Al"], "cell": [[8.470856, -2.823619, 0.0], [2.823619, 8.470856, 0.0], [0.0, 0.0, 20.58118]], "positions": [[8.517001, 2.83629, 16.667768], [2.782953, 2.838517, 16.667598], [2.826527, 5.617382, 16.667077], [8.473458, -2.807753, 16.364142], [8.474908, 0.058602, 16.668242], [9.909675, 4.261523, 18.578381], [4.251019, 4.224189, 18.579903], [7.047914, 1.450353, 18.579267], [1.389788, 1.412158, 18.578338], [9.884663, 1.425676, 18.664849], [8.470546, -2.811594, 0.015272], [8.453556, 0.016165, 0.01602], [8.471988, 2.859708, 0.018631], [2.823803, 2.819199, 0.017619], [2.844049, 5.660916, 0.016594], [1.385063, 1.412984, 2.031686], [9.877942, 1.431675, 1.953634], [9.905185, 4.263445, 2.039656], [4.246347, 4.226735, 2.032019], [7.050765, 1.460642, 2.043944], [2.774541, 2.83314, 3.939926], [2.811738, 5.615636, 3.946375], [5.626721, 2.847995, 4.239751], [8.472618, 0.0671, 3.94821], [8.505963, 2.857187, 3.985085], [3.135899, 6.548638, 14.23606], [8.164304, -0.863024, 14.23491], [7.592685, 3.152145, 14.235131], [9.885097, 1.430005, 14.539255], [3.709883, 2.533344, 14.234942], [7.936466, 1.160322, 12.324283], [1.685527, 2.303475, 12.323335], [9.616835, 3.382068, 12.323233], [3.365492, 4.524713, 12.323802], [5.650783, 2.840332, 12.238103], [9.888291, 1.430251, 10.304324], [3.661365, 2.542235, 10.306088], [3.127635, 6.500849, 10.30354], [8.176209, -0.820086, 10.305974], [7.640201, 3.138915, 10.308624], [3.374079, 4.522101, 8.284138], [8.473525, -2.807788, 8.367104], [7.93817, 1.144282, 8.301075], [1.690544, 2.300356, 8.286771], [9.625369, 3.376068, 8.291074], [8.165269, -0.872701, 6.375961], [7.603923, 3.117047, 6.399073], [9.906792, 1.408831, 6.077224], [3.718664, 2.530794, 6.370717], [3.143544, 6.543021, 6.37431], [2.871216, 0.013651, 16.666569], [8.42905, 5.659435, 16.665184], [5.651359, -0.031256, 16.665925], [5.650767, 2.83809, 16.363706], [5.650176, 5.705444, 16.666627], [4.264634, 1.439698, 18.577868], [7.07519, -1.424184, 18.577737], [4.224358, 7.096814, 18.578538], [7.036106, 4.235372, 18.57851], [4.239073, -1.397955, 18.662379], [5.65076, 2.838141, 0.019214], [5.629885, 5.660678, 0.016427], [2.824237, 0.03463, 0.012275], [8.472645, 5.640907, 0.015622], [5.6716, 0.014998, 0.015388], [7.037031, 4.237122, 2.044832], [4.234181, -1.394268, 1.943426], [4.259823, 1.4409, 2.027443], [7.075736, -1.415338, 2.032045], [4.219723, 7.097522, 2.033387], [8.430834, 5.692623, 3.930669], [5.648401, -0.009836, 3.942428], [0.002866, 0.014889, 4.244661], [5.642712, 5.70879, 3.944603], [2.868547, 0.014442, 3.938641], [5.95828, 0.901456, 14.234928], [5.341928, 4.782614, 14.233441], [1.943513, 0.328131, 14.234703], [4.237722, -1.393923, 14.537239], [9.357703, 5.358669, 14.232822], [5.111272, 6.806814, 12.32341], [7.332806, 5.127011, 12.322796], [3.967506, 0.556318, 12.32362], [6.18855, -1.122885, 12.322485], [0.003628, 0.018721, 12.238028], [4.238342, -1.396225, 10.302674], [9.310609, 5.365742, 10.302509], [5.948139, 0.849648, 10.304338], [5.353257, 4.829646, 10.305487], [1.991583, 0.315065, 10.302329], [6.188591, -1.131575, 8.281329], [5.647676, 2.837325, 8.380396], [5.116312, 6.801903, 8.28208], [7.338536, 5.121468, 8.28913], [3.969714, 0.554474, 8.284492], [5.363034, 4.772822, 6.372628], [1.946098, 0.32743, 6.371667], [4.24214, -1.386772, 6.070254], [9.351107, 5.343271, 6.362011], [5.965993, 0.898021, 6.37692]]}}, {"cell": "Σ5(100) twist boundary with one Ga", "site": "in place of one Al, 0.0 Å from site 2, 12 neighbours at 2.89–3.00 Å and the next at 3.98", "energy_from_the_grain_eV": -0.095, "k_mesh": [6, 6, 3], "energy_eV": -57285.90647834595, "stress_GPa": [[-0.1501, -0.0, 0.0], [-0.0, -0.1501, 0.0], [0.0, 0.0, -0.0366]], "total_site_moment_bohr_magnetons": 0.0, "start_made_by": "relaxation in the learned potential PET-OMat", "start_angstrom": {"symbols": ["Al", "Al", "Al", "Al", "Al", "Al", "Al", "Al", "Al", "Al", "Al", "Al", "Al", "Al", "Al", "Al", "Al", "Al", "Al", "Al", "Al", "Al", "Al", "Al", "Al", "Al", "Al", "Al", "Al", "Al", "Al", "Al", "Al", "Al", "Al", "Al", "Al", "Al", "Al", "Al", "Al", "Al", "Al", "Al", "Al", "Al", "Al", "Al", "Al", "Al", "Al", "Al", "Al", "Al", "Al", "Al", "Al", "Al", "Al", "Al", "Al", "Al", "Al", "Al", "Al", "Al", "Al", "Al", "Al", "Al", "Al", "Al", "Ga", "Al", "Al", "Al", "Al", "Al", "Al", "Al", "Al", "Al", "Al", "Al", "Al", "Al", "Al", "Al", "Al", "Al", "Al", "Al", "Al", "Al", "Al", "Al", "Al", "Al", "Al", "Al"], "cell": [[8.470856, -2.823619, 0.0], [2.823619, 8.470856, 0.0], [0.0, 0.0, 20.58118]], "positions": [[8.518969, 2.838891, 16.664834], [2.781747, 2.840022, 16.664834], [2.826825, 5.618546, 16.664628], [8.473976, -2.807781, 16.362054], [8.473891, 0.060367, 16.664628], [9.911709, 4.264411, 18.574801], [4.253071, 4.226451, 18.573473], [7.047645, 1.452463, 18.573473], [1.389006, 1.414502, 18.574801], [9.885785, 1.427647, 18.657922], [8.473976, -2.807781, 0.012397], [8.453421, 0.019284, 0.007474], [8.473654, 2.858593, 0.009272], [2.827061, 2.82032, 0.009272], [2.847295, 5.65963, 0.007474], [1.395276, 1.42147, 2.022706], [9.885785, 1.427647, 1.94533], [9.905439, 4.257443, 2.022706], [4.250996, 4.224551, 2.029625], [7.04972, 1.454363, 2.029625], [2.785605, 2.840839, 3.944556], [2.828166, 5.616204, 3.944683], [5.650357, 2.839457, 4.248006], [8.47255, 0.062708, 3.944683], [8.515111, 2.838075, 3.944556], [3.134338, 6.545747, 14.234912], [8.166377, -0.866833, 14.234912], [7.59174, 3.148034, 14.235637], [9.885785, 1.427647, 14.535342], [3.708975, 2.53088, 14.235637], [7.934667, 1.156722, 12.325188], [1.685937, 2.299432, 12.324543], [9.614778, 3.379482, 12.324543], [3.366048, 4.522192, 12.325188], [5.650357, 2.839457, 12.242257], [9.885785, 1.427647, 10.309585], [3.663239, 2.539532, 10.311011], [3.124027, 6.499761, 10.306917], [8.176688, -0.820847, 10.306917], [7.637476, 3.139382, 10.311011], [3.367984, 4.5183, 8.2958], [8.473976, -2.807781, 8.370227], [7.932731, 1.160614, 8.2958], [1.687542, 2.301393, 8.293972], [9.613173, 3.377521, 8.293972], [8.169234, -0.851337, 6.390921], [7.59182, 3.142661, 6.379722], [9.885785, 1.427647, 6.07139], [3.708895, 2.536253, 6.379722], [3.131481, 6.530251, 6.390921], [2.871267, 0.015923, 16.664628], [8.429448, 5.662991, 16.664628], [5.649791, -0.029153, 16.664834], [5.650357, 2.839457, 16.361706], [5.650924, 5.708067, 16.664834], [4.263363, 1.44217, 18.573473], [7.075313, -1.421895, 18.574801], [4.225402, 7.100808, 18.574801], [7.037351, 4.236744, 18.573473], [4.238548, -1.395971, 18.657922], [5.650357, 2.839457, 0.011019], [5.631221, 5.662754, 0.009272], [2.830184, 0.036394, 0.007474], [8.47053, 5.64252, 0.007474], [5.669494, 0.01616, 0.009272], [7.035451, 4.238818, 2.029625], [4.238548, -1.395971, 1.94533], [4.265263, 1.440096, 2.029625], [7.068345, -1.415625, 2.022706], [4.23237, 7.094538, 2.022706], [8.427106, 5.661649, 3.944683], [5.648975, -0.025295, 3.944556], [0.00312, 0.015838, 4.283803], [5.65174, 5.704209, 3.944556], [2.873609, 0.017265, 3.944683], [5.958935, 0.898075, 14.235637], [5.34178, 4.780839, 14.235637], [1.944067, 0.323437, 14.234912], [4.238548, -1.395971, 14.535342], [9.356646, 5.355476, 14.234912], [5.110332, 6.803877, 12.324543], [7.333093, 5.123767, 12.325188], [3.967622, 0.555148, 12.325188], [6.190382, -1.124963, 12.324543], [0.00312, 0.015838, 12.239595], [4.238548, -1.395971, 10.309585], [9.310661, 5.365786, 10.306917], [5.950284, 0.852337, 10.311011], [5.350431, 4.826577, 10.311011], [1.990054, 0.313128, 10.306917], [6.188422, -1.123358, 8.293972], [5.650357, 2.839457, 8.375962], [5.112292, 6.802272, 8.293972], [7.3292, 5.12183, 8.2958], [3.971515, 0.557084, 8.2958], [5.347154, 4.780919, 6.379722], [1.959564, 0.320581, 6.390921], [4.238548, -1.395971, 6.07139], [9.34115, 5.358333, 6.390921], [5.953561, 0.897994, 6.379722]]}, "relaxed_by_dft_angstrom": {"symbols": ["Al", "Al", "Al", "Al", "Al", "Al", "Al", "Al", "Al", "Al", "Al", "Al", "Al", "Al", "Al", "Al", "Al", "Al", "Al", "Al", "Al", "Al", "Al", "Al", "Al", "Al", "Al", "Al", "Al", "Al", "Al", "Al", "Al", "Al", "Al", "Al", "Al", "Al", "Al", "Al", "Al", "Al", "Al", "Al", "Al", "Al", "Al", "Al", "Al", "Al", "Al", "Al", "Al", "Al", "Al", "Al", "Al", "Al", "Al", "Al", "Al", "Al", "Al", "Al", "Al", "Al", "Al", "Al", "Al", "Al", "Al", "Al", "Ga", "Al", "Al", "Al", "Al", "Al", "Al", "Al", "Al", "Al", "Al", "Al", "Al", "Al", "Al", "Al", "Al", "Al", "Al", "Al", "Al", "Al", "Al", "Al", "Al", "Al", "Al", "Al"], "cell": [[8.470856, -2.823619, 0.0], [2.823619, 8.470856, 0.0], [0.0, 0.0, 20.58118]], "positions": [[8.518968, 2.838891, 16.664834], [2.781747, 2.840023, 16.664834], [2.826824, 5.618547, 16.664628], [8.473976, -2.807781, 16.362054], [8.473891, 0.060367, 16.664628], [9.911709, 4.264412, 18.574801], [4.25307, 4.226451, 18.573473], [7.047644, 1.452463, 18.573473], [1.389006, 1.414502, 18.574801], [9.885785, 1.427647, 18.657922], [8.473976, -2.807781, 0.012397], [8.45342, 0.019284, 0.007474], [8.473654, 2.858593, 0.009272], [2.827061, 2.82032, 0.009272], [2.847294, 5.65963, 0.007474], [1.395276, 1.42147, 2.022706], [9.885785, 1.427647, 1.94533], [9.905439, 4.257444, 2.022706], [4.250996, 4.224551, 2.029625], [7.049719, 1.454363, 2.029625], [2.785605, 2.840839, 3.944556], [2.828165, 5.616205, 3.944683], [5.650357, 2.839457, 4.248006], [8.472549, 0.062709, 3.944683], [8.51511, 2.838075, 3.944556], [3.134338, 6.545747, 14.234912], [8.166377, -0.866833, 14.234912], [7.59174, 3.148034, 14.235637], [9.885785, 1.427647, 14.535342], [3.708975, 2.53088, 14.235637], [7.934667, 1.156722, 12.325188], [1.685937, 2.299432, 12.324543], [9.614778, 3.379482, 12.324543], [3.366048, 4.522192, 12.325188], [5.650357, 2.839457, 12.242257], [9.885785, 1.427647, 10.309585], [3.663238, 2.539531, 10.311011], [3.124028, 6.499761, 10.306917], [8.176687, -0.820847, 10.306917], [7.637477, 3.139383, 10.311011], [3.367984, 4.5183, 8.2958], [8.473976, -2.807781, 8.370227], [7.932731, 1.160614, 8.2958], [1.687542, 2.301392, 8.293972], [9.613173, 3.377521, 8.293972], [8.169234, -0.851337, 6.390921], [7.59182, 3.142661, 6.379722], [9.885785, 1.427647, 6.07139], [3.708895, 2.536253, 6.379722], [3.131481, 6.53025, 6.390921], [2.871267, 0.015923, 16.664628], [8.429447, 5.66299, 16.664628], [5.649791, -0.029154, 16.664834], [5.650357, 2.839457, 16.361706], [5.650923, 5.708067, 16.664834], [4.263363, 1.44217, 18.573473], [7.075312, -1.421895, 18.574801], [4.225402, 7.100808, 18.574801], [7.037351, 4.236744, 18.573473], [4.238548, -1.395971, 18.657922], [5.650357, 2.839457, 0.011019], [5.631221, 5.662754, 0.009272], [2.830184, 0.036394, 0.007474], [8.47053, 5.64252, 0.007474], [5.669494, 0.01616, 0.009272], [7.035451, 4.238818, 2.029625], [4.238548, -1.395971, 1.94533], [4.265263, 1.440095, 2.029625], [7.068344, -1.415625, 2.022706], [4.23237, 7.094538, 2.022706], [8.427106, 5.661649, 3.944683], [5.648975, -0.025296, 3.944556], [0.00312, 0.015838, 4.283803], [5.65174, 5.704209, 3.944556], [2.873609, 0.017265, 3.944683], [5.958935, 0.898075, 14.235637], [5.34178, 4.780839, 14.235637], [1.944068, 0.323437, 14.234912], [4.238548, -1.395971, 14.535342], [9.356647, 5.355476, 14.234912], [5.110332, 6.803877, 12.324543], [7.333093, 5.123766, 12.325188], [3.967622, 0.555147, 12.325188], [6.190382, -1.124963, 12.324543], [0.00312, 0.015838, 12.239595], [4.238548, -1.395971, 10.309585], [9.310661, 5.365787, 10.306917], [5.950283, 0.852338, 10.311011], [5.350432, 4.826576, 10.311011], [1.990054, 0.313127, 10.306917], [6.188422, -1.123358, 8.293972], [5.650357, 2.839457, 8.375962], [5.112293, 6.802272, 8.293972], [7.3292, 5.12183, 8.2958], [3.971515, 0.557084, 8.2958], [5.347154, 4.780919, 6.379722], [1.959564, 0.320581, 6.390921], [4.238548, -1.395971, 6.07139], [9.341151, 5.358333, 6.390921], [5.953561, 0.897994, 6.379722]]}}, {"cell": "Σ5(100) twist boundary with one Ga", "site": "in place of one Al, 0.0 Å from site 3, with like sites only 2.79 Å apart, 12 neighbours at 2.76–2.96 Å and the next at 3.91", "energy_from_the_grain_eV": 0.004, "k_mesh": [6, 6, 3], "energy_eV": -57285.807716805924, "stress_GPa": [[-0.1474, -0.0059, 0.016], [-0.0059, -0.1361, -0.0081], [0.016, -0.0081, 0.0038]], "total_site_moment_bohr_magnetons": 0.0, "start_made_by": "relaxation in the learned potential PET-OMat", "start_angstrom": {"symbols": ["Al", "Al", "Al", "Al", "Al", "Al", "Al", "Al", "Al", "Al", "Al", "Al", "Al", "Al", "Al", "Al", "Al", "Al", "Al", "Al", "Al", "Al", "Al", "Al", "Al", "Al", "Al", "Al", "Al", "Al", "Al", "Al", "Al", "Al", "Al", "Al", "Al", "Al", "Al", "Al", "Al", "Al", "Ga", "Al", "Al", "Al", "Al", "Al", "Al", "Al", "Al", "Al", "Al", "Al", "Al", "Al", "Al", "Al", "Al", "Al", "Al", "Al", "Al", "Al", "Al", "Al", "Al", "Al", "Al", "Al", "Al", "Al", "Al", "Al", "Al", "Al", "Al", "Al", "Al", "Al", "Al", "Al", "Al", "Al", "Al", "Al", "Al", "Al", "Al", "Al", "Al", "Al", "Al", "Al", "Al", "Al", "Al", "Al", "Al", "Al"], "cell": [[8.470856, -2.823619, 0.0], [2.823619, 8.470856, 0.0], [0.0, 0.0, 20.58118]], "positions": [[8.522633, 2.838512, 16.667035], [2.786189, 2.837936, 16.671309], [2.831241, 5.616088, 16.668316], [8.47417, -2.808418, 16.365897], [8.479307, 0.057878, 16.66935], [9.915343, 4.263595, 18.577614], [4.256127, 4.224685, 18.579381], [7.052729, 1.45139, 18.577432], [1.393051, 1.41215, 18.57923], [9.889628, 1.426323, 18.662704], [8.478418, -2.81038, 0.014655], [8.459233, 0.013217, 0.014455], [8.479243, 2.855674, 0.013487], [2.831331, 2.816078, 0.012306], [2.851361, 5.660844, 0.012772], [1.396235, 1.410499, 2.030899], [9.892482, 1.424458, 1.943821], [9.915906, 4.261235, 2.030734], [4.256166, 4.2241, 2.028829], [7.053457, 1.448242, 2.031731], [2.788662, 2.836136, 3.940644], [2.833938, 5.618821, 3.943175], [5.647837, 2.832463, 4.240416], [8.479673, 0.057083, 3.941644], [8.523907, 2.831981, 3.939814], [3.131113, 6.548767, 14.240367], [8.1613, -0.860989, 14.236895], [7.590439, 3.149058, 14.237652], [9.884734, 1.426604, 14.538554], [3.707765, 2.533622, 14.239306], [7.932092, 1.162235, 12.32038], [1.683561, 2.302286, 12.328807], [9.613455, 3.385185, 12.327082], [3.362784, 4.527558, 12.331669], [5.644622, 2.844701, 12.244926], [9.892819, 1.434304, 10.318422], [3.657806, 2.54427, 10.313762], [3.12138, 6.507992, 10.308307], [8.1712, -0.819945, 10.317147], [7.630223, 3.148747, 10.31821], [3.353755, 4.526899, 8.287517], [8.47125, -2.796434, 8.37472], [7.94678, 1.169793, 8.254051], [1.687896, 2.295504, 8.289558], [9.61237, 3.394785, 8.290471], [8.159994, -0.875187, 6.364599], [7.57751, 3.164824, 6.355257], [9.901224, 1.429596, 6.052427], [3.704251, 2.530892, 6.375875], [3.128355, 6.552023, 6.376908], [2.874971, 0.014727, 16.668653], [8.433426, 5.662905, 16.671155], [5.654229, -0.028866, 16.665907], [5.652716, 2.838032, 16.365137], [5.656773, 5.705477, 16.671708], [4.268272, 1.438956, 18.578645], [7.078539, -1.420931, 18.57962], [4.228975, 7.098906, 18.578142], [7.041698, 4.235952, 18.580353], [4.24349, -1.396656, 18.663518], [5.654968, 2.835967, 0.014606], [5.635675, 5.660556, 0.013809], [2.831565, 0.031867, 0.013507], [8.47829, 5.640437, 0.014928], [5.674814, 0.012758, 0.015671], [7.042245, 4.233799, 2.030255], [4.242602, -1.399246, 1.94704], [4.267214, 1.436694, 2.031026], [7.080153, -1.424139, 2.031892], [4.231624, 7.096805, 2.030995], [8.432975, 5.656484, 3.943326], [5.652655, -0.036663, 3.941236], [0.005736, 0.01053, 4.239979], [5.655685, 5.701772, 3.94199], [2.875493, 0.01122, 3.946649], [5.956764, 0.900983, 14.234691], [5.33915, 4.784324, 14.242105], [1.940795, 0.327434, 14.240963], [4.237091, -1.394799, 14.540375], [9.353779, 5.358723, 14.238878], [5.105854, 6.808286, 12.329343], [7.327012, 5.127213, 12.330575], [3.964184, 0.557655, 12.328467], [6.183732, -1.123502, 12.326898], [0.000189, 0.019738, 12.245277], [4.231422, -1.399, 10.309151], [9.305033, 5.369477, 10.311493], [5.940667, 0.852591, 10.309671], [5.34095, 4.831927, 10.31025], [1.990493, 0.316384, 10.310288], [6.173544, -1.137363, 8.285508], [5.63402, 2.848638, 8.374191], [5.105952, 6.80701, 8.288614], [7.321687, 5.116514, 8.288222], [3.966546, 0.557094, 8.291859], [5.326913, 4.781896, 6.374041], [1.944579, 0.32238, 6.376242], [4.233029, -1.408903, 6.072964], [9.353216, 5.354968, 6.37476], [5.941895, 0.895852, 6.369769]]}, "relaxed_by_dft_angstrom": {"symbols": ["Al", "Al", "Al", "Al", "Al", "Al", "Al", "Al", "Al", "Al", "Al", "Al", "Al", "Al", "Al", "Al", "Al", "Al", "Al", "Al", "Al", "Al", "Al", "Al", "Al", "Al", "Al", "Al", "Al", "Al", "Al", "Al", "Al", "Al", "Al", "Al", "Al", "Al", "Al", "Al", "Al", "Al", "Ga", "Al", "Al", "Al", "Al", "Al", "Al", "Al", "Al", "Al", "Al", "Al", "Al", "Al", "Al", "Al", "Al", "Al", "Al", "Al", "Al", "Al", "Al", "Al", "Al", "Al", "Al", "Al", "Al", "Al", "Al", "Al", "Al", "Al", "Al", "Al", "Al", "Al", "Al", "Al", "Al", "Al", "Al", "Al", "Al", "Al", "Al", "Al", "Al", "Al", "Al", "Al", "Al", "Al", "Al", "Al", "Al", "Al"], "cell": [[8.470856, -2.823619, 0.0], [2.823619, 8.470856, 0.0], [0.0, 0.0, 20.58118]], "positions": [[8.522633, 2.838512, 16.667035], [2.786189, 2.837936, 16.671309], [2.831241, 5.616088, 16.668316], [8.47417, -2.808418, 16.365897], [8.479307, 0.057878, 16.66935], [9.915343, 4.263595, 18.577614], [4.256127, 4.224685, 18.579381], [7.052729, 1.45139, 18.577432], [1.393051, 1.41215, 18.57923], [9.889628, 1.426323, 18.662704], [8.478418, -2.81038, 0.014655], [8.459233, 0.013217, 0.014455], [8.479243, 2.855674, 0.013487], [2.831331, 2.816078, 0.012306], [2.851361, 5.660844, 0.012772], [1.396235, 1.410499, 2.030899], [9.892482, 1.424458, 1.943821], [9.915906, 4.261235, 2.030734], [4.256166, 4.2241, 2.028829], [7.053457, 1.448242, 2.031731], [2.788662, 2.836136, 3.940644], [2.833938, 5.618821, 3.943175], [5.647837, 2.832463, 4.240416], [8.479673, 0.057083, 3.941644], [8.523907, 2.831981, 3.939814], [3.131113, 6.548767, 14.240367], [8.1613, -0.860989, 14.236895], [7.590439, 3.149058, 14.237652], [9.884734, 1.426604, 14.538554], [3.707765, 2.533622, 14.239306], [7.932092, 1.162235, 12.32038], [1.683561, 2.302286, 12.328807], [9.613455, 3.385185, 12.327082], [3.362784, 4.527558, 12.331669], [5.644622, 2.844701, 12.244926], [9.892819, 1.434304, 10.318422], [3.657806, 2.54427, 10.313762], [3.12138, 6.507992, 10.308307], [8.1712, -0.819945, 10.317147], [7.630223, 3.148747, 10.31821], [3.353755, 4.526899, 8.287517], [8.47125, -2.796434, 8.37472], [7.94678, 1.169793, 8.254051], [1.687896, 2.295504, 8.289558], [9.61237, 3.394785, 8.290471], [8.159994, -0.875187, 6.364599], [7.57751, 3.164824, 6.355257], [9.901224, 1.429596, 6.052427], [3.704251, 2.530892, 6.375875], [3.128355, 6.552023, 6.376908], [2.874971, 0.014727, 16.668653], [8.433426, 5.662905, 16.671155], [5.654229, -0.028866, 16.665907], [5.652716, 2.838032, 16.365137], [5.656773, 5.705477, 16.671708], [4.268272, 1.438956, 18.578645], [7.078539, -1.420931, 18.57962], [4.228975, 7.098906, 18.578142], [7.041698, 4.235952, 18.580353], [4.24349, -1.396656, 18.663518], [5.654968, 2.835967, 0.014606], [5.635675, 5.660556, 0.013809], [2.831565, 0.031867, 0.013507], [8.47829, 5.640437, 0.014928], [5.674814, 0.012758, 0.015671], [7.042245, 4.233799, 2.030255], [4.242602, -1.399246, 1.94704], [4.267214, 1.436694, 2.031026], [7.080153, -1.424139, 2.031892], [4.231624, 7.096805, 2.030995], [8.432975, 5.656484, 3.943326], [5.652655, -0.036663, 3.941236], [0.005736, 0.01053, 4.239979], [5.655685, 5.701772, 3.94199], [2.875493, 0.01122, 3.946649], [5.956764, 0.900983, 14.234691], [5.33915, 4.784324, 14.242105], [1.940795, 0.327434, 14.240963], [4.237091, -1.394799, 14.540375], [9.353779, 5.358723, 14.238878], [5.105854, 6.808286, 12.329343], [7.327012, 5.127213, 12.330575], [3.964184, 0.557655, 12.328467], [6.183732, -1.123502, 12.326898], [0.000189, 0.019738, 12.245277], [4.231422, -1.399, 10.309151], [9.305033, 5.369477, 10.311493], [5.940667, 0.852591, 10.309671], [5.34095, 4.831927, 10.31025], [1.990493, 0.316384, 10.310288], [6.173544, -1.137363, 8.285508], [5.63402, 2.848638, 8.374191], [5.105952, 6.80701, 8.288614], [7.321687, 5.116514, 8.288222], [3.966546, 0.557094, 8.291859], [5.326913, 4.781896, 6.374041], [1.944579, 0.32238, 6.376242], [4.233029, -1.408903, 6.072964], [9.353216, 5.354968, 6.37476], [5.941895, 0.895852, 6.369769]]}}], "run_times": ["r²SCAN equation of state in the DFT code (1 atoms): 5 s on 16 vCPUs (AMD EPYC).", "vibrations with the learned potential PET-OMat (108 atoms): 67 s on 16 vCPUs (Intel Xeon).", "search for sites, and vibrations, with the learned potential PET-OMat, 4 runs (88 to 108 atoms): 84 to 236 s each on 16 vCPUs (AMD EPYC, Intel Xeon).", "r²SCAN relaxation, 16 runs (88 to 108 atoms): 35 to 586 s each on 16 vCPUs (AMD EPYC, Intel Xeon).", "search for the boundary's structure with the learned potential PET-OMat, 3 runs (88 to 100 atoms): 37 to 52 s each on 16 vCPUs (Intel Xeon)."]}